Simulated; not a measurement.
{"material": "Fe in Mo at 800 K", "family": "solutes at the grain boundaries of liners, plugs and other chip metals", "design": {"metal": "Mo", "solute": "Fe", "kelvin": 800}, "subject": "A solute's segregation to high-angle grain boundaries of a metal", "method": "The DFT code: r²SCAN with PAW at 420 eV and Gaussian smearing of 0.2 eV, extrapolated to none, with spin where the host is Co, and a starting spin on solutes that may keep one. One solute lies in a crystal of 96 to 128 atoms, or at one of three high-angle boundaries in a periodic bicrystal of 80 to 112. The learned potential PET-OMat (or PET-MAD, for Ti, and for O and F in Co, Mo and W) picks up to four sites at each, and DFT relaxes them. The boundaries' widths, the harmonic vibrations and the thermal expansion come from such a potential. White and Coghlan's isotherm combines the sites. Each energy is corrected, from DFT's stress, for the strain that the cell would release if the grain could swell or the boundary widen. The boundary's stiffness is the potential's.", "check_against_measurements": {"summary": "No usable free energy of one solute was found measured in any of these metals, so the checks are on others. On fourteen pairs in Cu, Ni, Al, Pt and Nb, the change between two solutes was 0.28 eV off, against 0.46 for predicting no change, and on ten in Fe it was 0.55 against 0.35, mostly since P and S were 1.1 and 0.7 eV too strong, with nearly every large change in the right direction. The measured values were about 0.6 of ours, so the error grows with the strength. Four pairs in hcp metals were checked, which is too few for a verdict. Ca and Y in Mg (−0.37 and −0.25 eV) were near the −0.32 and −0.27 that we derived from single boundaries' profiles (Mouhib 2024, whose own value from the peak is about −0.16, and Robson 2016). Co and Cr in Zr were too strong by 1.2 and 0.5 eV, against tracer diffusion's −0.07 and 0 (Corvalán Moya 2007), and the cause is unchecked. In an as-grown Ru film, which needn't be at equilibrium, one impurity that segregates in our calculation wasn't enriched at the boundaries (Wang and co-workers). Nothing checks the deepest site or the added volume, and the clean boundaries' energies, which the reports print, failed a check against hot metals, by threefold in W and Mo.", "properties": {"free energy of segregation to the boundaries": {"bar": "unchecked", "least_change_taken_as_resolved": "0.7 eV"}}, "failed": {"a clean boundary's energy": "an error in a change of 0.60 in the logarithm, against a bar of 0.30 and 0.50 for predicting no change"}}, "limits": "Three ordered boundaries stand for a polycrystal's. The sites fill independently, so solutes neither attract nor repel one another, beyond their own images 5 to 10 Å away. Whether the solute would dissolve or precipitate isn't tested. A site is set aside if the boundary rebuilds around it and stays so without the solute. In the small cell one grain can slide about 1 Å towards a solute. Such sites are kept, and their number is rough. A solute with no preference comes out near −0.05 eV, since the sites that are counted can make several monolayers. The boundaries in Ti, hcp Co and Au include twins or other boundaries of low energy, since some that are more general rebuild in the potential. r²SCAN in the DFT code gives hcp Co a fault of −75 mJ/m², against a measured 27 (Korner 1983), and magnetises Pd, which is held nonmagnetic here. The causes are unchecked. A solute with spin starts from one state in each cell, and no lower one is sought. In test cells of non-magnetic metals, of which only Cu's had a grain boundary, other starts lowered none by more than 0.13 eV, except Co in Au (0.7 eV). At the twist boundaries of Ti and hcp Co, the k-mesh lacks some of the cell's symmetry along its long axis, which the DFT code may warn of. The effect wasn't measured.", "values": [{"property": "volume that one dissolved atom adds", "value": -2.861, "unit": "Å³"}, {"property": "free energy of segregation to the boundaries", "value": -0.613, "unit": "eV"}, {"property": "segregation energy at the deepest site that was calculated", "value": -0.814, "unit": "eV"}], "free_energy_of_segregation_eV_by_kelvin": {"400": -0.692, "500": -0.669, "600": -0.648, "700": -0.63, "800": -0.613, "900": -0.596}, "report": "Mo is bcc here, with a = 3.151 Å and a bulk modulus of 271 GPa.\nIn the grain, Fe (in place of one Mo, 14 neighbours at 2.73–3.12 Å and the next at 4.45, +3.0 µB) changes the volume by -2.86 Å³, or -18% of one Mo atom's. The learned potential PET-OMat relaxed that cell, and r²SCAN relaxed it further.\nThe energy to move one Fe from the grain to each site, without vibrations, so that a negative one attracts it. The learned potential PET-OMat picked and first relaxed these sites, and r²SCAN in the DFT code relaxed them further wherever its forces asked for that. A site's number names a place in that clean boundary, and is the same for every solute in this metal. Its count can take in other sites that are nearly alike.\n  Σ3(111) tilt, clean 2.05 J/m² at 0 K:\n    -0.81 eV, counted as 11.6 sites/nm² (in place of one Mo, 0.1 Å from site 1, with like sites only 2.45 Å apart, 11 neighbours at 2.39–2.99 Å and the next at 4.02, +2.2 µB)\n    -0.62 eV, counted as 5.8 sites/nm² (interstitial, 11 neighbours at 2.24–2.90 Å and the next at 3.88, +1.8 µB)\n  Σ5(310) tilt, clean 1.83 J/m² at 0 K:\n    -0.28 eV, counted as 12.7 sites/nm² (in place of one Mo, 0.1 Å from site 2, with like sites only 2.54 Å apart, 13 neighbours at 2.50–3.42 Å and the next at 4.05, +2.8 µB)\n    -0.12 eV, counted as 12.7 sites/nm² (in place of one Mo, 0.1 Å from site 3, 13 neighbours at 2.62–3.15 Å and the next at 4.04, +2.8 µB)\n    +0.30 eV, counted as 6.4 sites/nm² (interstitial, 9 neighbours at 2.26–2.86 Å and the next at 3.74, +0.7 µB)\n  Σ5(210) tilt, clean 2.24 J/m² at 0 K:\n    -0.81 eV, counted as 4.5 sites/nm² (in place of one Mo, 0.2 Å from site 1, 12 neighbours at 2.46–3.19 Å and the next at 4.17, +2.3 µB)\n    -0.42 eV, counted as 4.5 sites/nm² (in place of one Mo, 0.2 Å from site 4, 12 neighbours at 2.44–3.23 Å and the next at 3.80, +2.6 µB)\n    -0.38 eV, counted as 4.5 sites/nm² (in place of one Mo, 0.2 Å from site 3, 12 neighbours at 2.45–3.25 Å and the next at 3.80, +2.6 µB), with an unstable mode in the potential\n    Sites set aside, since the metal stayed rebuilt in the potential once the solute was gone: 1.\nTo the three boundaries together, at 800 K and a quarter of a monolayer, the free energy of segregation is -0.61 eV. It would be -0.70 without the vibrations and thermal expansion, which are the learned potential's, on the structures that it relaxed.\nThe isotherm gives every solute a lone atom's energy, even on neighbouring sites. If only every second one could fill where like sites are marked as close, and no site but those listed, the free energy would be -0.53 eV.", "cells": [{"cell": "clean grain", "k_mesh": [6, 6, 6], "energy_eV": -635852.1504372944, "stress_GPa": [[0.0661, 0.0, -0.0], [0.0, 0.0661, 0.0], [-0.0, 0.0, 0.0661]], "total_site_moment_bohr_magnetons": 0.0, "start_made_by": "the ideal lattice", "start_angstrom": {"symbols": ["Mo", "Mo", "Mo", "Mo", "Mo", "Mo", "Mo", "Mo", "Mo", "Mo", "Mo", "Mo", "Mo", "Mo", "Mo", "Mo", "Mo", "Mo", "Mo", "Mo", "Mo", "Mo", "Mo", "Mo", "Mo", "Mo", "Mo", "Mo", "Mo", "Mo", "Mo", "Mo", "Mo", "Mo", "Mo", "Mo", "Mo", "Mo", "Mo", "Mo", "Mo", "Mo", "Mo", "Mo", "Mo", "Mo", "Mo", "Mo", "Mo", "Mo", "Mo", "Mo", "Mo", "Mo", "Mo", "Mo", "Mo", "Mo", "Mo", "Mo", "Mo", "Mo", "Mo", "Mo", "Mo", "Mo", "Mo", "Mo", "Mo", "Mo", "Mo", "Mo", "Mo", "Mo", "Mo", "Mo", "Mo", "Mo", "Mo", "Mo", "Mo", "Mo", "Mo", "Mo", "Mo", "Mo", "Mo", "Mo", "Mo", "Mo", "Mo", "Mo", "Mo", "Mo", "Mo", "Mo", "Mo", "Mo", "Mo", "Mo", "Mo", "Mo", "Mo", "Mo", "Mo", "Mo", "Mo", "Mo", "Mo", "Mo", "Mo", "Mo", "Mo", "Mo", "Mo", "Mo", "Mo", "Mo", "Mo", "Mo", "Mo", "Mo", "Mo", "Mo", "Mo", "Mo", "Mo", "Mo"], "cell": [[12.6044, 0.0, 0.0], [0.0, 12.6044, 0.0], [0.0, 0.0, 12.6044]], "positions": [[0.0, 0.0, 0.0], [1.57555, 1.57555, 1.57555], [0.0, 0.0, 3.1511], [1.57555, 1.57555, 4.72665], [0.0, 0.0, 6.3022], [1.57555, 1.57555, 7.87775], [0.0, 0.0, 9.4533], [1.57555, 1.57555, 11.02885], [0.0, 3.1511, 0.0], [1.57555, 4.72665, 1.57555], [0.0, 3.1511, 3.1511], [1.57555, 4.72665, 4.72665], [0.0, 3.1511, 6.3022], [1.57555, 4.72665, 7.87775], [0.0, 3.1511, 9.4533], [1.57555, 4.72665, 11.02885], [0.0, 6.3022, 0.0], [1.57555, 7.87775, 1.57555], [0.0, 6.3022, 3.1511], [1.57555, 7.87775, 4.72665], [0.0, 6.3022, 6.3022], [1.57555, 7.87775, 7.87775], [0.0, 6.3022, 9.4533], [1.57555, 7.87775, 11.02885], [0.0, 9.4533, 0.0], [1.57555, 11.02885, 1.57555], [0.0, 9.4533, 3.1511], [1.57555, 11.02885, 4.72665], [0.0, 9.4533, 6.3022], [1.57555, 11.02885, 7.87775], [0.0, 9.4533, 9.4533], [1.57555, 11.02885, 11.02885], [3.1511, 0.0, 0.0], [4.72665, 1.57555, 1.57555], [3.1511, 0.0, 3.1511], [4.72665, 1.57555, 4.72665], [3.1511, 0.0, 6.3022], [4.72665, 1.57555, 7.87775], [3.1511, 0.0, 9.4533], [4.72665, 1.57555, 11.02885], [3.1511, 3.1511, 0.0], [4.72665, 4.72665, 1.57555], [3.1511, 3.1511, 3.1511], [4.72665, 4.72665, 4.72665], [3.1511, 3.1511, 6.3022], [4.72665, 4.72665, 7.87775], [3.1511, 3.1511, 9.4533], [4.72665, 4.72665, 11.02885], [3.1511, 6.3022, 0.0], [4.72665, 7.87775, 1.57555], [3.1511, 6.3022, 3.1511], [4.72665, 7.87775, 4.72665], [3.1511, 6.3022, 6.3022], [4.72665, 7.87775, 7.87775], [3.1511, 6.3022, 9.4533], [4.72665, 7.87775, 11.02885], [3.1511, 9.4533, 0.0], [4.72665, 11.02885, 1.57555], [3.1511, 9.4533, 3.1511], [4.72665, 11.02885, 4.72665], [3.1511, 9.4533, 6.3022], [4.72665, 11.02885, 7.87775], [3.1511, 9.4533, 9.4533], [4.72665, 11.02885, 11.02885], [6.3022, 0.0, 0.0], [7.87775, 1.57555, 1.57555], [6.3022, 0.0, 3.1511], [7.87775, 1.57555, 4.72665], [6.3022, 0.0, 6.3022], [7.87775, 1.57555, 7.87775], [6.3022, 0.0, 9.4533], [7.87775, 1.57555, 11.02885], [6.3022, 3.1511, 0.0], [7.87775, 4.72665, 1.57555], [6.3022, 3.1511, 3.1511], [7.87775, 4.72665, 4.72665], [6.3022, 3.1511, 6.3022], [7.87775, 4.72665, 7.87775], [6.3022, 3.1511, 9.4533], [7.87775, 4.72665, 11.02885], [6.3022, 6.3022, 0.0], [7.87775, 7.87775, 1.57555], [6.3022, 6.3022, 3.1511], [7.87775, 7.87775, 4.72665], [6.3022, 6.3022, 6.3022], [7.87775, 7.87775, 7.87775], [6.3022, 6.3022, 9.4533], [7.87775, 7.87775, 11.02885], [6.3022, 9.4533, 0.0], [7.87775, 11.02885, 1.57555], [6.3022, 9.4533, 3.1511], [7.87775, 11.02885, 4.72665], [6.3022, 9.4533, 6.3022], [7.87775, 11.02885, 7.87775], [6.3022, 9.4533, 9.4533], [7.87775, 11.02885, 11.02885], [9.4533, 0.0, 0.0], [11.02885, 1.57555, 1.57555], [9.4533, 0.0, 3.1511], [11.02885, 1.57555, 4.72665], [9.4533, 0.0, 6.3022], [11.02885, 1.57555, 7.87775], [9.4533, 0.0, 9.4533], [11.02885, 1.57555, 11.02885], [9.4533, 3.1511, 0.0], [11.02885, 4.72665, 1.57555], [9.4533, 3.1511, 3.1511], [11.02885, 4.72665, 4.72665], [9.4533, 3.1511, 6.3022], [11.02885, 4.72665, 7.87775], [9.4533, 3.1511, 9.4533], [11.02885, 4.72665, 11.02885], [9.4533, 6.3022, 0.0], [11.02885, 7.87775, 1.57555], [9.4533, 6.3022, 3.1511], [11.02885, 7.87775, 4.72665], [9.4533, 6.3022, 6.3022], [11.02885, 7.87775, 7.87775], [9.4533, 6.3022, 9.4533], [11.02885, 7.87775, 11.02885], [9.4533, 9.4533, 0.0], [11.02885, 11.02885, 1.57555], [9.4533, 9.4533, 3.1511], [11.02885, 11.02885, 4.72665], [9.4533, 9.4533, 6.3022], [11.02885, 11.02885, 7.87775], [9.4533, 9.4533, 9.4533], [11.02885, 11.02885, 11.02885]]}, "relaxed_by_dft_angstrom": {"symbols": ["Mo", "Mo", "Mo", "Mo", "Mo", "Mo", "Mo", "Mo", "Mo", "Mo", "Mo", "Mo", "Mo", "Mo", "Mo", "Mo", "Mo", "Mo", "Mo", "Mo", "Mo", "Mo", "Mo", "Mo", "Mo", "Mo", "Mo", "Mo", "Mo", "Mo", "Mo", "Mo", "Mo", "Mo", "Mo", "Mo", "Mo", "Mo", "Mo", "Mo", "Mo", "Mo", "Mo", "Mo", "Mo", "Mo", "Mo", "Mo", "Mo", "Mo", "Mo", "Mo", "Mo", "Mo", "Mo", "Mo", "Mo", "Mo", "Mo", "Mo", "Mo", "Mo", "Mo", "Mo", "Mo", "Mo", "Mo", "Mo", "Mo", "Mo", "Mo", "Mo", "Mo", "Mo", "Mo", "Mo", "Mo", "Mo", "Mo", "Mo", "Mo", "Mo", "Mo", "Mo", "Mo", "Mo", "Mo", "Mo", "Mo", "Mo", "Mo", "Mo", "Mo", "Mo", "Mo", "Mo", "Mo", "Mo", "Mo", "Mo", "Mo", "Mo", "Mo", "Mo", "Mo", "Mo", "Mo", "Mo", "Mo", "Mo", "Mo", "Mo", "Mo", "Mo", "Mo", "Mo", "Mo", "Mo", "Mo", "Mo", "Mo", "Mo", "Mo", "Mo", "Mo", "Mo", "Mo", "Mo"], "cell": [[12.6044, 0.0, 0.0], [0.0, 12.6044, 0.0], [0.0, 0.0, 12.6044]], "positions": [[0.0, 0.0, 0.0], [1.57555, 1.57555, 1.57555], [0.0, 0.0, 3.1511], [1.57555, 1.57555, 4.72665], [0.0, 0.0, 6.3022], [1.57555, 1.57555, 7.87775], [0.0, 0.0, 9.4533], [1.57555, 1.57555, 11.02885], [0.0, 3.1511, 0.0], [1.57555, 4.72665, 1.57555], [0.0, 3.1511, 3.1511], [1.57555, 4.72665, 4.72665], [0.0, 3.1511, 6.3022], [1.57555, 4.72665, 7.87775], [0.0, 3.1511, 9.4533], [1.57555, 4.72665, 11.02885], [0.0, 6.3022, 0.0], [1.57555, 7.87775, 1.57555], [0.0, 6.3022, 3.1511], [1.57555, 7.87775, 4.72665], [0.0, 6.3022, 6.3022], [1.57555, 7.87775, 7.87775], [0.0, 6.3022, 9.4533], [1.57555, 7.87775, 11.02885], [0.0, 9.4533, 0.0], [1.57555, 11.02885, 1.57555], [0.0, 9.4533, 3.1511], [1.57555, 11.02885, 4.72665], [0.0, 9.4533, 6.3022], [1.57555, 11.02885, 7.87775], [0.0, 9.4533, 9.4533], [1.57555, 11.02885, 11.02885], [3.1511, 0.0, 0.0], [4.72665, 1.57555, 1.57555], [3.1511, 0.0, 3.1511], [4.72665, 1.57555, 4.72665], [3.1511, 0.0, 6.3022], [4.72665, 1.57555, 7.87775], [3.1511, 0.0, 9.4533], [4.72665, 1.57555, 11.02885], [3.1511, 3.1511, 0.0], [4.72665, 4.72665, 1.57555], [3.1511, 3.1511, 3.1511], [4.72665, 4.72665, 4.72665], [3.1511, 3.1511, 6.3022], [4.72665, 4.72665, 7.87775], [3.1511, 3.1511, 9.4533], [4.72665, 4.72665, 11.02885], [3.1511, 6.3022, 0.0], [4.72665, 7.87775, 1.57555], [3.1511, 6.3022, 3.1511], [4.72665, 7.87775, 4.72665], [3.1511, 6.3022, 6.3022], [4.72665, 7.87775, 7.87775], [3.1511, 6.3022, 9.4533], [4.72665, 7.87775, 11.02885], [3.1511, 9.4533, 0.0], [4.72665, 11.02885, 1.57555], [3.1511, 9.4533, 3.1511], [4.72665, 11.02885, 4.72665], [3.1511, 9.4533, 6.3022], [4.72665, 11.02885, 7.87775], [3.1511, 9.4533, 9.4533], [4.72665, 11.02885, 11.02885], [6.3022, 0.0, 0.0], [7.87775, 1.57555, 1.57555], [6.3022, 0.0, 3.1511], [7.87775, 1.57555, 4.72665], [6.3022, 0.0, 6.3022], [7.87775, 1.57555, 7.87775], [6.3022, 0.0, 9.4533], [7.87775, 1.57555, 11.02885], [6.3022, 3.1511, 0.0], [7.87775, 4.72665, 1.57555], [6.3022, 3.1511, 3.1511], [7.87775, 4.72665, 4.72665], [6.3022, 3.1511, 6.3022], [7.87775, 4.72665, 7.87775], [6.3022, 3.1511, 9.4533], [7.87775, 4.72665, 11.02885], [6.3022, 6.3022, 0.0], [7.87775, 7.87775, 1.57555], [6.3022, 6.3022, 3.1511], [7.87775, 7.87775, 4.72665], [6.3022, 6.3022, 6.3022], [7.87775, 7.87775, 7.87775], [6.3022, 6.3022, 9.4533], [7.87775, 7.87775, 11.02885], [6.3022, 9.4533, 0.0], [7.87775, 11.02885, 1.57555], [6.3022, 9.4533, 3.1511], [7.87775, 11.02885, 4.72665], [6.3022, 9.4533, 6.3022], [7.87775, 11.02885, 7.87775], [6.3022, 9.4533, 9.4533], [7.87775, 11.02885, 11.02885], [9.4533, 0.0, 0.0], [11.02885, 1.57555, 1.57555], [9.4533, 0.0, 3.1511], [11.02885, 1.57555, 4.72665], [9.4533, 0.0, 6.3022], [11.02885, 1.57555, 7.87775], [9.4533, 0.0, 9.4533], [11.02885, 1.57555, 11.02885], [9.4533, 3.1511, 0.0], [11.02885, 4.72665, 1.57555], [9.4533, 3.1511, 3.1511], [11.02885, 4.72665, 4.72665], [9.4533, 3.1511, 6.3022], [11.02885, 4.72665, 7.87775], [9.4533, 3.1511, 9.4533], [11.02885, 4.72665, 11.02885], [9.4533, 6.3022, 0.0], [11.02885, 7.87775, 1.57555], [9.4533, 6.3022, 3.1511], [11.02885, 7.87775, 4.72665], [9.4533, 6.3022, 6.3022], [11.02885, 7.87775, 7.87775], [9.4533, 6.3022, 9.4533], [11.02885, 7.87775, 11.02885], [9.4533, 9.4533, 0.0], [11.02885, 11.02885, 1.57555], [9.4533, 9.4533, 3.1511], [11.02885, 11.02885, 4.72665], [9.4533, 9.4533, 6.3022], [11.02885, 11.02885, 7.87775], [9.4533, 9.4533, 9.4533], [11.02885, 11.02885, 11.02885]]}}, {"cell": "grain with one Fe", "site": "in place of one Mo, 14 neighbours at 2.73–3.12 Å and the next at 4.45, +3.0 µB", "energy_from_the_grain_eV": 0.0, "dft_version": "0.2.0", "k_mesh": [6, 6, 6], "energy_eV": -635369.8355533011, "stress_GPa": [[0.453, -0.0, -0.0], [-0.0, 0.453, -0.0], [-0.0, -0.0, 0.453]], "total_site_moment_bohr_magnetons": 3.26, "start_made_by": "relaxation in the learned potential PET-OMat", "start_angstrom": {"symbols": ["Fe", "Mo", "Mo", "Mo", "Mo", "Mo", "Mo", "Mo", "Mo", "Mo", "Mo", "Mo", "Mo", "Mo", "Mo", "Mo", "Mo", "Mo", "Mo", "Mo", "Mo", "Mo", "Mo", "Mo", "Mo", "Mo", "Mo", "Mo", "Mo", "Mo", "Mo", "Mo", "Mo", "Mo", "Mo", "Mo", "Mo", "Mo", "Mo", "Mo", "Mo", "Mo", "Mo", "Mo", "Mo", "Mo", "Mo", "Mo", "Mo", "Mo", "Mo", "Mo", "Mo", "Mo", "Mo", "Mo", "Mo", "Mo", "Mo", "Mo", "Mo", "Mo", "Mo", "Mo", "Mo", "Mo", "Mo", "Mo", "Mo", "Mo", "Mo", "Mo", "Mo", "Mo", "Mo", "Mo", "Mo", "Mo", "Mo", "Mo", "Mo", "Mo", "Mo", "Mo", "Mo", "Mo", "Mo", "Mo", "Mo", "Mo", "Mo", "Mo", "Mo", "Mo", "Mo", "Mo", "Mo", "Mo", "Mo", "Mo", "Mo", "Mo", "Mo", "Mo", "Mo", "Mo", "Mo", "Mo", "Mo", "Mo", "Mo", "Mo", "Mo", "Mo", "Mo", "Mo", "Mo", "Mo", "Mo", "Mo", "Mo", "Mo", "Mo", "Mo", "Mo", "Mo", "Mo", "Mo"], "cell": [[12.6044, 0.0, 0.0], [0.0, 12.6044, 0.0], [0.0, 0.0, 12.6044]], "positions": [[0.000457, 0.001355, 0.004553], [1.569458, 1.570357, 1.573554], [0.000457, 0.001355, 3.124944], [1.574559, 1.575457, 4.727745], [0.000457, 0.001355, 6.306753], [1.574559, 1.575457, 7.885761], [0.000457, 0.001355, 9.488561], [1.569458, 1.570357, 11.039952], [0.000457, 3.121747, 0.004553], [1.574559, 4.724547, 1.578655], [0.000457, 3.148532, 3.151729], [1.574804, 4.72662, 4.729817], [0.000457, 3.15041, 6.306753], [1.574804, 4.72662, 7.883689], [0.000457, 3.148532, 9.461777], [1.574559, 4.724547, 11.034851], [0.000457, 6.303555, 0.004553], [1.574559, 7.882564, 1.578655], [0.000457, 6.303555, 3.153607], [1.574804, 7.880491, 4.729817], [0.000457, 6.303555, 6.306753], [1.574804, 7.880491, 7.883689], [0.000457, 6.303555, 9.459898], [1.574559, 7.882564, 11.034851], [0.000457, 9.485364, 0.004553], [1.569458, 11.036754, 1.573554], [0.000457, 9.458579, 3.151729], [1.574559, 11.031654, 4.727745], [0.000457, 9.456701, 6.306753], [1.574559, 11.031654, 7.885761], [0.000457, 9.458579, 9.461777], [1.569458, 11.036754, 11.039952], [3.120849, 0.001355, 0.004553], [4.723649, 1.575457, 1.578655], [3.147633, 0.001355, 3.151729], [4.725721, 1.575702, 4.729817], [3.149512, 0.001355, 6.306753], [4.725721, 1.575702, 7.883689], [3.147633, 0.001355, 9.461777], [4.723649, 1.575457, 11.034851], [3.147633, 3.148532, 0.004553], [4.725721, 4.72662, 1.5789], [3.152183, 3.153081, 3.156278], [4.726559, 4.727457, 4.730655], [3.150272, 3.15117, 6.306753], [4.726559, 4.727457, 7.882851], [3.152183, 3.153081, 9.457227], [4.725721, 4.72662, 11.034606], [3.149512, 6.303555, 0.004553], [4.725721, 7.880491, 1.5789], [3.150272, 6.303555, 3.154368], [4.726559, 7.879654, 4.730655], [3.152177, 6.303555, 6.306753], [4.726559, 7.879654, 7.882851], [3.150272, 6.303555, 9.459138], [4.725721, 7.880491, 11.034606], [3.147633, 9.458579, 0.004553], [4.723649, 11.031654, 1.578655], [3.152183, 9.45403, 3.156278], [4.725721, 11.031409, 4.729817], [3.150272, 9.45594, 6.306753], [4.725721, 11.031409, 7.883689], [3.152183, 9.45403, 9.457227], [4.723649, 11.031654, 11.034851], [6.302657, 0.001355, 0.004553], [7.881665, 1.575457, 1.578655], [6.302657, 0.001355, 3.153607], [7.879593, 1.575702, 4.729817], [6.302657, 0.001355, 6.306753], [7.879593, 1.575702, 7.883689], [6.302657, 0.001355, 9.459898], [7.881665, 1.575457, 11.034851], [6.302657, 3.15041, 0.004553], [7.879593, 4.72662, 1.5789], [6.302657, 3.15117, 3.154368], [7.878755, 4.727457, 4.730655], [6.302657, 3.153075, 6.306753], [7.878755, 4.727457, 7.882851], [6.302657, 3.15117, 9.459138], [7.879593, 4.72662, 11.034606], [6.302657, 6.303555, 0.004553], [7.879593, 7.880491, 1.5789], [6.302657, 6.303555, 3.156272], [7.878755, 7.879654, 4.730655], [6.302657, 6.303555, 6.306753], [7.878755, 7.879654, 7.882851], [6.302657, 6.303555, 9.457233], [7.879593, 7.880491, 11.034606], [6.302657, 9.456701, 0.004553], [7.881665, 11.031654, 1.578655], [6.302657, 9.45594, 3.154368], [7.879593, 11.031409, 4.729817], [6.302657, 9.454036, 6.306753], [7.879593, 11.031409, 7.883689], [6.302657, 9.45594, 9.459138], [7.881665, 11.031654, 11.034851], [9.484466, 0.001355, 0.004553], [11.035856, 1.570357, 1.573554], [9.457681, 0.001355, 3.151729], [11.030755, 1.575457, 4.727745], [9.455803, 0.001355, 6.306753], [11.030755, 1.575457, 7.885761], [9.457681, 0.001355, 9.461777], [11.035856, 1.570357, 11.039952], [9.457681, 3.148532, 0.004553], [11.030755, 4.724547, 1.578655], [9.453132, 3.153081, 3.156278], [11.03051, 4.72662, 4.729817], [9.455042, 3.15117, 6.306753], [11.03051, 4.72662, 7.883689], [9.453132, 3.153081, 9.457227], [11.030755, 4.724547, 11.034851], [9.455803, 6.303555, 0.004553], [11.030755, 7.882564, 1.578655], [9.455042, 6.303555, 3.154368], [11.03051, 7.880491, 4.729817], [9.453138, 6.303555, 6.306753], [11.03051, 7.880491, 7.883689], [9.455042, 6.303555, 9.459138], [11.030755, 7.882564, 11.034851], [9.457681, 9.458579, 0.004553], [11.035856, 11.036754, 1.573554], [9.453132, 9.45403, 3.156278], [11.030755, 11.031654, 4.727745], [9.455042, 9.45594, 6.306753], [11.030755, 11.031654, 7.885761], [9.453132, 9.45403, 9.457227], [11.035856, 11.036754, 11.039952]]}, "relaxed_by_dft_angstrom": {"symbols": ["Fe", "Mo", "Mo", "Mo", "Mo", "Mo", "Mo", "Mo", "Mo", "Mo", "Mo", "Mo", "Mo", "Mo", "Mo", "Mo", "Mo", "Mo", "Mo", "Mo", "Mo", "Mo", "Mo", "Mo", "Mo", "Mo", "Mo", "Mo", "Mo", "Mo", "Mo", "Mo", "Mo", "Mo", "Mo", "Mo", "Mo", "Mo", "Mo", "Mo", "Mo", "Mo", "Mo", "Mo", "Mo", "Mo", "Mo", "Mo", "Mo", "Mo", "Mo", "Mo", "Mo", "Mo", "Mo", "Mo", "Mo", "Mo", "Mo", "Mo", "Mo", "Mo", "Mo", "Mo", "Mo", "Mo", "Mo", "Mo", "Mo", "Mo", "Mo", "Mo", "Mo", "Mo", "Mo", "Mo", "Mo", "Mo", "Mo", "Mo", "Mo", "Mo", "Mo", "Mo", "Mo", "Mo", "Mo", "Mo", "Mo", "Mo", "Mo", "Mo", "Mo", "Mo", "Mo", "Mo", "Mo", "Mo", "Mo", "Mo", "Mo", "Mo", "Mo", "Mo", "Mo", "Mo", "Mo", "Mo", "Mo", "Mo", "Mo", "Mo", "Mo", "Mo", "Mo", "Mo", "Mo", "Mo", "Mo", "Mo", "Mo", "Mo", "Mo", "Mo", "Mo", "Mo", "Mo", "Mo"], "cell": [[12.6044, 0.0, 0.0], [0.0, 12.6044, 0.0], [0.0, 0.0, 12.6044]], "positions": [[0.000457, 0.001355, 0.004553], [1.575794, 1.576693, 1.57989], [0.000457, 0.001355, 3.121901], [1.574657, 1.575555, 4.730818], [0.000457, 0.001355, 6.306753], [1.574657, 1.575555, 7.882688], [0.000457, 0.001355, 9.491605], [1.575794, 1.576693, 11.033616], [0.000457, 3.118703, 0.004553], [1.574657, 4.727621, 1.578753], [0.000457, 3.151298, 3.154496], [1.575524, 4.726433, 4.729631], [0.000457, 3.150979, 6.306753], [1.575524, 4.726433, 7.883875], [0.000457, 3.151298, 9.45901], [1.574657, 4.727621, 11.034753], [0.000457, 6.303555, 0.004553], [1.574657, 7.87949, 1.578753], [0.000457, 6.303555, 3.154177], [1.575524, 7.880678, 4.729631], [0.000457, 6.303555, 6.306753], [1.575524, 7.880678, 7.883875], [0.000457, 6.303555, 9.459329], [1.574657, 7.87949, 11.034753], [0.000457, 9.488408, 0.004553], [1.575794, 11.030418, 1.57989], [0.000457, 9.455813, 3.154496], [1.574657, 11.031555, 4.730818], [0.000457, 9.456131, 6.306753], [1.574657, 11.031555, 7.882688], [0.000457, 9.455813, 9.45901], [1.575794, 11.030418, 11.033616], [3.117805, 0.001355, 0.004553], [4.726722, 1.575555, 1.578753], [3.1504, 0.001355, 3.154496], [4.725535, 1.576422, 4.729631], [3.150081, 0.001355, 6.306753], [4.725535, 1.576422, 7.883875], [3.1504, 0.001355, 9.45901], [4.726722, 1.575555, 11.034753], [3.1504, 3.151298, 0.004553], [4.725535, 4.726433, 1.57962], [3.151371, 3.152269, 3.155467], [4.726809, 4.727707, 4.730905], [3.150505, 3.151403, 6.306753], [4.726809, 4.727707, 7.882601], [3.151371, 3.152269, 9.458039], [4.725535, 4.726433, 11.033886], [3.150081, 6.303555, 0.004553], [4.725535, 7.880678, 1.57962], [3.150505, 6.303555, 3.154601], [4.726809, 7.879404, 4.730905], [3.153741, 6.303555, 6.306753], [4.726809, 7.879404, 7.882601], [3.150505, 6.303555, 9.458905], [4.725535, 7.880678, 11.033886], [3.1504, 9.455813, 0.004553], [4.726722, 11.031555, 1.578753], [3.151371, 9.454842, 3.155467], [4.725535, 11.030688, 4.729631], [3.150505, 9.455707, 6.306753], [4.725535, 11.030688, 7.883875], [3.151371, 9.454842, 9.458039], [4.726722, 11.031555, 11.034753], [6.302657, 0.001355, 0.004553], [7.878592, 1.575555, 1.578753], [6.302657, 0.001355, 3.154177], [7.879779, 1.576422, 4.729631], [6.302657, 0.001355, 6.306753], [7.879779, 1.576422, 7.883875], [6.302657, 0.001355, 9.459329], [7.878592, 1.575555, 11.034753], [6.302657, 3.150979, 0.004553], [7.879779, 4.726433, 1.57962], [6.302657, 3.151403, 3.154601], [7.878505, 4.727707, 4.730905], [6.302657, 3.154639, 6.306753], [7.878505, 4.727707, 7.882601], [6.302657, 3.151403, 9.458905], [7.879779, 4.726433, 11.033886], [6.302657, 6.303555, 0.004553], [7.879779, 7.880678, 1.57962], [6.302657, 6.303555, 3.157837], [7.878505, 7.879404, 4.730905], [6.302657, 6.303555, 6.306753], [7.878505, 7.879404, 7.882601], [6.302657, 6.303555, 9.455669], [7.879779, 7.880678, 11.033886], [6.302657, 9.456131, 0.004553], [7.878592, 11.031555, 1.578753], [6.302657, 9.455707, 3.154601], [7.879779, 11.030688, 4.729631], [6.302657, 9.452471, 6.306753], [7.879779, 11.030688, 7.883875], [6.302657, 9.455707, 9.458905], [7.878592, 11.031555, 11.034753], [9.487509, 0.001355, 0.004553], [11.02952, 1.576693, 1.57989], [9.454914, 0.001355, 3.154496], [11.030657, 1.575555, 4.730818], [9.455233, 0.001355, 6.306753], [11.030657, 1.575555, 7.882688], [9.454914, 0.001355, 9.45901], [11.02952, 1.576693, 11.033616], [9.454914, 3.151298, 0.004553], [11.030657, 4.727621, 1.578753], [9.453943, 3.152269, 3.155467], [11.02979, 4.726433, 4.729631], [9.454809, 3.151403, 6.306753], [11.02979, 4.726433, 7.883875], [9.453943, 3.152269, 9.458039], [11.030657, 4.727621, 11.034753], [9.455233, 6.303555, 0.004553], [11.030657, 7.87949, 1.578753], [9.454809, 6.303555, 3.154601], [11.02979, 7.880678, 4.729631], [9.451573, 6.303555, 6.306753], [11.02979, 7.880678, 7.883875], [9.454809, 6.303555, 9.458905], [11.030657, 7.87949, 11.034753], [9.454914, 9.455813, 0.004553], [11.02952, 11.030418, 1.57989], [9.453943, 9.454842, 3.155467], [11.030657, 11.031555, 4.730818], [9.454809, 9.455707, 6.306753], [11.030657, 11.031555, 7.882688], [9.453943, 9.454842, 9.458039], [11.02952, 11.030418, 11.033616]]}}, {"cell": "clean Σ3(111) tilt boundary", "k_mesh": [5, 5, 2], "energy_eV": -476871.49597638065, "stress_GPa": [[2.1327, -0.0106, -0.0031], [-0.0106, 2.119, -0.0477], [-0.0031, -0.0477, 0.9486]], "total_site_moment_bohr_magnetons": 0.0, "start_made_by": "relaxation in the learned potential PET-OMat", "start_angstrom": {"symbols": ["Mo", "Mo", "Mo", "Mo", "Mo", "Mo", "Mo", "Mo", "Mo", "Mo", "Mo", "Mo", "Mo", "Mo", "Mo", "Mo", "Mo", "Mo", "Mo", "Mo", "Mo", "Mo", "Mo", "Mo", "Mo", "Mo", "Mo", "Mo", "Mo", "Mo", "Mo", "Mo", "Mo", "Mo", "Mo", "Mo", "Mo", "Mo", "Mo", "Mo", "Mo", "Mo", "Mo", "Mo", "Mo", "Mo", "Mo", "Mo", "Mo", "Mo", "Mo", "Mo", "Mo", "Mo", "Mo", "Mo", "Mo", "Mo", "Mo", "Mo", "Mo", "Mo", "Mo", "Mo", "Mo", "Mo", "Mo", "Mo", "Mo", "Mo", "Mo", "Mo", "Mo", "Mo", "Mo", "Mo", "Mo", "Mo", "Mo", "Mo", "Mo", "Mo", "Mo", "Mo", "Mo", "Mo", "Mo", "Mo", "Mo", "Mo", "Mo", "Mo", "Mo", "Mo", "Mo", "Mo"], "cell": [[8.912657, 0.0, 0.0], [4.456328, 7.718587, 0.0], [-1.931076, 0.771859, 22.430559]], "positions": [[-0.902626, 1.562331, 17.290466], [1.399694, 2.72393, 18.512611], [3.628939, 4.012371, 19.229863], [-0.82497, 1.433999, 20.139424], [1.400977, 2.724007, 21.103054], [3.631038, 4.007791, 21.969558], [1.105023, 0.664023, 0.485486], [3.335085, 1.947806, 1.35199], [5.561031, 3.237814, 2.315621], [1.107122, 0.659443, 3.225182], [3.336367, 1.947883, 3.942433], [5.638687, 3.109482, 5.164578], [1.254547, 2.976905, 16.066221], [5.712955, 8.122096, 15.34456], [3.481143, 1.694458, 14.435229], [1.254851, 2.977047, 13.47698], [5.709964, 8.125701, 12.613772], [3.482292, 1.692371, 11.679407], [1.25377, 2.979443, 10.775637], [1.254262, 0.405406, 9.841272], [3.48121, 1.694767, 8.978065], [1.254918, 2.977355, 8.019815], [1.25127, 0.409011, 7.110484], [3.481514, 1.694908, 6.388823], [1.325538, 5.421625, 17.290466], [3.627858, 6.583223, 18.512611], [5.857103, 7.871664, 19.229863], [1.403195, 5.293293, 20.139424], [3.629141, 6.5833, 21.103054], [5.859202, 7.867084, 21.969558], [3.333187, 4.523316, 0.485486], [5.563249, 5.8071, 1.35199], [7.789195, 7.097108, 2.315621], [3.335286, 4.518736, 3.225182], [5.564531, 5.807177, 3.942433], [7.866851, 6.968776, 5.164578], [3.482712, 6.836199, 16.066221], [3.484791, 4.262803, 15.34456], [5.709307, 5.553752, 14.435229], [3.483015, 6.83634, 13.47698], [3.4818, 4.266408, 12.613772], [5.710456, 5.551664, 11.679407], [3.481934, 6.838736, 10.775637], [3.482426, 4.264699, 9.841272], [5.709375, 5.55406, 8.978065], [3.483082, 6.836649, 8.019815], [3.479435, 4.268304, 7.110484], [5.709678, 5.554202, 6.388823], [3.553702, 1.562331, 17.290466], [5.856023, 2.72393, 18.512611], [8.085267, 4.012371, 19.229863], [3.631359, 1.433999, 20.139424], [5.857305, 2.724007, 21.103054], [8.087367, 4.007791, 21.969558], [5.561351, 0.664023, 0.485486], [7.791413, 1.947806, 1.35199], [10.017359, 3.237814, 2.315621], [5.56345, 0.659443, 3.225182], [7.792695, 1.947883, 3.942433], [10.095016, 3.109482, 5.164578], [5.710876, 2.976905, 16.066221], [10.169283, 8.122096, 15.34456], [7.937472, 1.694458, 14.435229], [5.711179, 2.977047, 13.47698], [10.166292, 8.125701, 12.613772], [7.93862, 1.692371, 11.679407], [5.710098, 2.979443, 10.775637], [5.71059, 0.405406, 9.841272], [7.937539, 1.694767, 8.978065], [5.711246, 2.977355, 8.019815], [5.707599, 0.409011, 7.110484], [7.937842, 1.694908, 6.388823], [5.781867, 5.421625, 17.290466], [8.084187, 6.583223, 18.512611], [10.313432, 7.871664, 19.229863], [5.859523, 5.293293, 20.139424], [8.085469, 6.5833, 21.103054], [10.315531, 7.867084, 21.969558], [7.789516, 4.523316, 0.485486], [10.019577, 5.8071, 1.35199], [12.245523, 7.097108, 2.315621], [7.791615, 4.518736, 3.225182], [10.020859, 5.807177, 3.942433], [12.32318, 6.968776, 5.164578], [7.93904, 6.836199, 16.066221], [7.941119, 4.262803, 15.34456], [10.165636, 5.553752, 14.435229], [7.939343, 6.83634, 13.47698], [7.938128, 4.266408, 12.613772], [10.166784, 5.551664, 11.679407], [7.938262, 6.838736, 10.775637], [7.938754, 4.264699, 9.841272], [10.165703, 5.55406, 8.978065], [7.93941, 6.836649, 8.019815], [7.935763, 4.268304, 7.110484], [10.166006, 5.554202, 6.388823]]}, "relaxed_by_dft_angstrom": {"symbols": ["Mo", "Mo", "Mo", "Mo", "Mo", "Mo", "Mo", "Mo", "Mo", "Mo", "Mo", "Mo", "Mo", "Mo", "Mo", "Mo", "Mo", "Mo", "Mo", "Mo", "Mo", "Mo", "Mo", "Mo", "Mo", "Mo", "Mo", "Mo", "Mo", "Mo", "Mo", "Mo", "Mo", "Mo", "Mo", "Mo", "Mo", "Mo", "Mo", "Mo", "Mo", "Mo", "Mo", "Mo", "Mo", "Mo", "Mo", "Mo", "Mo", "Mo", "Mo", "Mo", "Mo", "Mo", "Mo", "Mo", "Mo", "Mo", "Mo", "Mo", "Mo", "Mo", "Mo", "Mo", "Mo", "Mo", "Mo", "Mo", "Mo", "Mo", "Mo", "Mo", "Mo", "Mo", "Mo", "Mo", "Mo", "Mo", "Mo", "Mo", "Mo", "Mo", "Mo", "Mo", "Mo", "Mo", "Mo", "Mo", "Mo", "Mo", "Mo", "Mo", "Mo", "Mo", "Mo", "Mo"], "cell": [[8.912657, 0.0, 0.0], [4.456328, 7.718587, 0.0], [-1.931076, 0.771859, 22.430559]], "positions": [[-0.900266, 1.562659, 17.299248], [1.403379, 2.722577, 18.505559], [3.626514, 4.017454, 19.21225], [-0.82319, 1.432791, 20.157596], [1.39836, 2.728034, 21.085466], [3.630454, 4.008203, 21.99138], [1.105607, 0.66361, 0.463664], [3.337702, 1.943779, 1.369579], [5.559251, 3.239023, 2.297448], [1.109548, 0.654359, 3.242795], [3.332682, 1.949237, 3.949485], [5.636327, 3.109155, 5.155797], [1.253321, 2.978602, 16.075356], [5.714002, 8.118224, 15.353528], [3.479322, 1.69687, 14.428457], [1.25583, 2.973703, 13.498294], [5.709014, 8.126909, 12.601157], [3.481327, 1.693572, 11.690782], [1.254734, 2.978241, 10.764262], [1.255211, 0.404198, 9.853887], [3.480231, 1.69811, 8.95675], [1.256739, 2.974943, 8.026587], [1.250223, 0.412883, 7.101516], [3.48274, 1.693211, 6.379689], [1.327898, 5.421952, 17.299248], [3.631543, 6.58187, 18.505559], [5.854678, 7.876748, 19.21225], [1.404974, 5.292084, 20.157596], [3.626524, 6.587328, 21.085466], [5.858618, 7.867497, 21.99138], [3.333771, 4.522904, 0.463664], [5.565866, 5.803073, 1.369579], [7.787415, 7.098316, 2.297448], [3.337712, 4.513653, 3.242795], [5.560846, 5.80853, 3.949485], [7.864491, 6.968448, 5.155797], [3.481485, 6.837896, 16.075356], [3.485838, 4.258931, 15.353528], [5.707486, 5.556164, 14.428457], [3.483994, 6.832996, 13.498294], [3.48085, 4.267615, 12.601157], [5.709491, 5.552866, 11.690782], [3.482898, 6.837535, 10.764262], [3.483375, 4.263492, 9.853887], [5.708395, 5.557404, 8.95675], [3.484903, 6.834237, 8.026587], [3.478387, 4.272176, 7.101516], [5.710904, 5.552505, 6.379689], [3.556062, 1.562659, 17.299248], [5.859707, 2.722577, 18.505559], [8.082842, 4.017454, 19.21225], [3.633139, 1.432791, 20.157596], [5.854688, 2.728034, 21.085466], [8.086783, 4.008203, 21.99138], [5.561936, 0.66361, 0.463664], [7.79403, 1.943779, 1.369579], [10.01558, 3.239023, 2.297448], [5.565876, 0.654359, 3.242795], [7.789011, 1.949237, 3.949485], [10.092656, 3.109155, 5.155797], [5.70965, 2.978602, 16.075356], [10.17033, 8.118224, 15.353528], [7.935651, 1.69687, 14.428457], [5.712159, 2.973703, 13.498294], [10.165342, 8.126909, 12.601157], [7.937656, 1.693572, 11.690782], [5.711063, 2.978241, 10.764262], [5.71154, 0.404198, 9.853887], [7.936559, 1.69811, 8.95675], [5.713068, 2.974943, 8.026587], [5.706552, 0.412883, 7.101516], [7.939069, 1.693211, 6.379689], [5.784226, 5.421952, 17.299248], [8.087871, 6.58187, 18.505559], [10.311006, 7.876748, 19.21225], [5.861303, 5.292084, 20.157596], [8.082852, 6.587328, 21.085466], [10.314947, 7.867497, 21.99138], [7.7901, 4.522904, 0.463664], [10.022194, 5.803073, 1.369579], [12.243744, 7.098316, 2.297448], [7.79404, 4.513653, 3.242795], [10.017175, 5.80853, 3.949485], [12.32082, 6.968448, 5.155797], [7.937814, 6.837896, 16.075356], [7.942166, 4.258931, 15.353528], [10.163815, 5.556164, 14.428457], [7.940323, 6.832996, 13.498294], [7.937178, 4.267615, 12.601157], [10.16582, 5.552866, 11.690782], [7.939227, 6.837535, 10.764262], [7.939704, 4.263492, 9.853887], [10.164723, 5.557404, 8.95675], [7.941232, 6.834237, 8.026587], [7.934716, 4.272176, 7.101516], [10.167233, 5.552505, 6.379689]]}}, {"cell": "Σ3(111) tilt boundary with one Fe", "site": "in place of one Mo, 0.1 Å from site 1, with like sites only 2.45 Å apart, 11 neighbours at 2.39–2.99 Å and the next at 4.02, +2.2 µB", "energy_from_the_grain_eV": -0.814, "dft_version": "0.2.0", "k_mesh": [5, 5, 2], "energy_eV": -476389.97963741084, "stress_GPa": [[3.0209, -0.018, 0.0193], [-0.018, 2.9666, -0.1116], [0.0193, -0.1116, 2.1159]], "total_site_moment_bohr_magnetons": 1.95, "start_made_by": "relaxation in the learned potential PET-OMat", "start_angstrom": {"symbols": ["Mo", "Mo", "Mo", "Mo", "Mo", "Mo", "Mo", "Mo", "Mo", "Mo", "Mo", "Mo", "Mo", "Mo", "Mo", "Mo", "Mo", "Mo", "Mo", "Mo", "Mo", "Mo", "Mo", "Mo", "Mo", "Mo", "Mo", "Mo", "Mo", "Mo", "Mo", "Mo", "Mo", "Mo", "Mo", "Mo", "Mo", "Mo", "Mo", "Mo", "Mo", "Mo", "Mo", "Mo", "Mo", "Mo", "Mo", "Mo", "Mo", "Mo", "Mo", "Mo", "Mo", "Mo", "Mo", "Mo", "Mo", "Mo", "Mo", "Mo", "Mo", "Mo", "Mo", "Mo", "Mo", "Mo", "Mo", "Mo", "Mo", "Mo", "Mo", "Mo", "Mo", "Mo", "Mo", "Mo", "Mo", "Mo", "Mo", "Mo", "Mo", "Mo", "Fe", "Mo", "Mo", "Mo", "Mo", "Mo", "Mo", "Mo", "Mo", "Mo", "Mo", "Mo", "Mo", "Mo"], "cell": [[8.912657, 0.0, 0.0], [4.456328, 7.718587, 0.0], [-1.931076, 0.771859, 22.430559]], "positions": [[-0.897974, 1.56498, 17.311198], [1.414883, 2.727476, 18.522688], [3.637373, 4.020327, 19.235111], [-0.811766, 1.434549, 20.181489], [1.40981, 2.729012, 21.114602], [3.64279, 4.008222, 22.01925], [1.119067, 0.661206, 0.506815], [3.364201, 1.950031, 1.413332], [5.573206, 3.24033, 2.312934], [1.122856, 0.652221, 3.2655], [3.353328, 1.955257, 3.965787], [5.636031, 3.112021, 5.156815], [1.246768, 2.981765, 16.084483], [5.707696, 8.122842, 15.351231], [3.472696, 1.70245, 14.42701], [1.248716, 2.982233, 13.4941], [5.701139, 8.133151, 12.594988], [3.472269, 1.700194, 11.68285], [1.246407, 2.991367, 10.748257], [1.244808, 0.414568, 9.835992], [3.472231, 1.712231, 8.948395], [1.247325, 3.016262, 7.987296], [1.240459, 0.421983, 7.11178], [3.472056, 1.684915, 6.38406], [1.33019, 5.424358, 17.30875], [3.641451, 6.584578, 18.522588], [5.863201, 7.880909, 19.234597], [1.415389, 5.29446, 20.183579], [3.637752, 6.588682, 21.113846], [5.86819, 7.869772, 22.02555], [3.340262, 4.526194, 0.496445], [5.579041, 5.78959, 1.410933], [7.83604, 7.077188, 2.352796], [3.308812, 4.540012, 3.325528], [5.572445, 5.806985, 3.963988], [7.878115, 6.963977, 5.170494], [3.475592, 6.842251, 16.084222], [3.479949, 4.263165, 15.355871], [5.700161, 5.559954, 14.426725], [3.474462, 6.836802, 13.4947], [3.471836, 4.274298, 12.592005], [5.700944, 5.560354, 11.681854], [3.470664, 6.842009, 10.74888], [3.469316, 4.27365, 9.835019], [5.69766, 5.559793, 8.946161], [3.452881, 6.826462, 7.996498], [3.436384, 4.297733, 7.047646], [5.708237, 5.566116, 6.383764], [3.557799, 1.565268, 17.309226], [5.8682, 2.727198, 18.523508], [8.093462, 4.018206, 19.233797], [3.644181, 1.434144, 20.18452], [5.865799, 2.728862, 21.115024], [8.09855, 4.002574, 22.023811], [5.574297, 0.655625, 0.501438], [7.791833, 1.951503, 1.414969], [10.027489, 3.266597, 2.342611], [5.575631, 0.585624, 3.347237], [7.789786, 1.956798, 3.967327], [10.091803, 3.097073, 5.148756], [5.703858, 2.982407, 16.08533], [10.16487, 8.12275, 15.35501], [7.928238, 1.701989, 14.427273], [5.704682, 2.979648, 13.496805], [10.157568, 8.13145, 12.593582], [7.92995, 1.700053, 11.683862], [5.701851, 2.986344, 10.756567], [5.703111, 0.408773, 9.841978], [7.925585, 1.710447, 8.950234], [5.701453, 2.987179, 8.015409], [5.698412, 0.407318, 7.090025], [7.931308, 1.689942, 6.384916], [5.786012, 5.424942, 17.308943], [8.097552, 6.586244, 18.519952], [10.323493, 7.880761, 19.234228], [5.873158, 5.294256, 20.184133], [8.093894, 6.588749, 21.096908], [10.330076, 7.870736, 22.024758], [7.809134, 4.526382, 0.498054], [10.035991, 5.798806, 1.364966], [12.224787, 7.080627, 2.34904], [7.854088, 4.548189, 3.339092], [10.041249, 5.793877, 3.778238], [12.318716, 6.970052, 5.161612], [7.9315, 6.841911, 16.081426], [7.936573, 4.262841, 15.355201], [10.157264, 5.560372, 14.427859], [7.935172, 6.837119, 13.494307], [7.930727, 4.274319, 12.592448], [10.157596, 5.559604, 11.669773], [7.933308, 6.842801, 10.749037], [7.934894, 4.27257, 9.838358], [10.154601, 5.5662, 8.895847], [7.950855, 6.829508, 8.004029], [7.950808, 4.291526, 7.064474], [10.140704, 5.598137, 6.126593]]}, "relaxed_by_dft_angstrom": {"symbols": ["Mo", "Mo", "Mo", "Mo", "Mo", "Mo", "Mo", "Mo", "Mo", "Mo", "Mo", "Mo", "Mo", "Mo", "Mo", "Mo", "Mo", "Mo", "Mo", "Mo", "Mo", "Mo", "Mo", "Mo", "Mo", "Mo", "Mo", "Mo", "Mo", "Mo", "Mo", "Mo", "Mo", "Mo", "Mo", "Mo", "Mo", "Mo", "Mo", "Mo", "Mo", "Mo", "Mo", "Mo", "Mo", "Mo", "Mo", "Mo", "Mo", "Mo", "Mo", "Mo", "Mo", "Mo", "Mo", "Mo", "Mo", "Mo", "Mo", "Mo", "Mo", "Mo", "Mo", "Mo", "Mo", "Mo", "Mo", "Mo", "Mo", "Mo", "Mo", "Mo", "Mo", "Mo", "Mo", "Mo", "Mo", "Mo", "Mo", "Mo", "Mo", "Mo", "Fe", "Mo", "Mo", "Mo", "Mo", "Mo", "Mo", "Mo", "Mo", "Mo", "Mo", "Mo", "Mo", "Mo"], "cell": [[8.912657, 0.0, 0.0], [4.456328, 7.718587, 0.0], [-1.931076, 0.771859, 22.430559]], "positions": [[-0.899953, 1.568196, 17.301073], [1.406068, 2.735223, 18.524213], [3.628292, 4.026537, 19.237478], [-0.821455, 1.442802, 20.176548], [1.399447, 2.737276, 21.111013], [3.632875, 4.016077, 22.021322], [1.109018, 0.669625, 0.508974], [3.345127, 1.952825, 1.407322], [5.560956, 3.248837, 2.311054], [1.109697, 0.661546, 3.296465], [3.341236, 1.967381, 3.961148], [5.63659, 3.111863, 5.163451], [1.252545, 2.97385, 16.084801], [5.714978, 8.116635, 15.34614], [3.479628, 1.697524, 14.423954], [1.256614, 2.975813, 13.493572], [5.708691, 8.127166, 12.595766], [3.481171, 1.693026, 11.68221], [1.25363, 2.982241, 10.751911], [1.252426, 0.408638, 9.839315], [3.477745, 1.705031, 8.944639], [1.259704, 3.000175, 7.988765], [1.248198, 0.415085, 7.105722], [3.484225, 1.665431, 6.372202], [1.328804, 5.4258, 17.305905], [3.631977, 6.591694, 18.522721], [5.854433, 7.887601, 19.237108], [1.406137, 5.302708, 20.180103], [3.62806, 6.596437, 21.109276], [5.855867, 7.878887, 22.018389], [3.330356, 4.536132, 0.487058], [5.569444, 5.806778, 1.40507], [7.819703, 7.089863, 2.354281], [3.311061, 4.542071, 3.312479], [5.559464, 5.811564, 3.95741], [7.902716, 6.947291, 5.182365], [3.483528, 6.838238, 16.083408], [3.486345, 4.257467, 15.354773], [5.706398, 5.553243, 14.4233], [3.483124, 6.831083, 13.494038], [3.479972, 4.268136, 12.592932], [5.709456, 5.553936, 11.68124], [3.480671, 6.838668, 10.752127], [3.478092, 4.265456, 9.839793], [5.705012, 5.555657, 8.942372], [3.470827, 6.820575, 8.000209], [3.456117, 4.284334, 7.046063], [5.724805, 5.562244, 6.372335], [3.557541, 1.565783, 17.307761], [5.857594, 2.735318, 18.524256], [8.083611, 4.024494, 19.236172], [3.63442, 1.441289, 20.18096], [5.857467, 2.736749, 21.111676], [8.089137, 4.00993, 22.018554], [5.562502, 0.665731, 0.489186], [7.789023, 1.955756, 1.408433], [10.016097, 3.271953, 2.340612], [5.561071, 0.61116, 3.339778], [7.779512, 1.96589, 3.959397], [10.094621, 3.123918, 5.154112], [5.712644, 2.974957, 16.083341], [10.170844, 8.116829, 15.348455], [7.93627, 1.695701, 14.423593], [5.711291, 2.974852, 13.495227], [10.164744, 8.127329, 12.595531], [7.936823, 1.69376, 11.683464], [5.709888, 2.980407, 10.752949], [5.712734, 0.402215, 9.842703], [7.937764, 1.702292, 8.947268], [5.710699, 2.978614, 8.013199], [5.709542, 0.402028, 7.100551], [7.945263, 1.678014, 6.372078], [5.786287, 5.42581, 17.307731], [8.088667, 6.592929, 18.515638], [10.31456, 7.88833, 19.235982], [5.863409, 5.3031, 20.181], [8.084817, 6.596573, 21.096446], [10.322707, 7.879188, 22.018412], [7.79672, 4.537262, 0.487788], [10.02261, 5.811873, 1.364397], [12.218953, 7.093828, 2.346305], [7.829309, 4.551903, 3.331987], [10.033365, 5.801318, 3.819508], [12.299465, 6.956249, 5.166753], [7.937956, 6.836091, 16.076656], [7.943053, 4.257319, 15.350156], [10.16584, 5.553409, 14.42467], [7.941322, 6.831657, 13.492642], [7.93678, 4.268074, 12.594457], [10.165124, 5.554236, 11.673457], [7.939047, 6.838469, 10.752583], [7.944206, 4.263925, 9.841115], [10.165581, 5.556408, 8.919123], [7.953413, 6.824869, 8.013105], [7.953062, 4.280136, 7.073328], [10.150042, 5.584598, 6.194583]]}}, {"cell": "Σ3(111) tilt boundary with one Fe", "site": "interstitial, 11 neighbours at 2.24–2.90 Å and the next at 3.88, +1.8 µB", "energy_from_the_grain_eV": -0.617, "dft_version": "0.2.0", "k_mesh": [5, 5, 2], "energy_eV": -481357.29193299764, "stress_GPa": [[1.2176, 0.0074, 0.2433], [0.0074, 1.2228, -0.3429], [0.2433, -0.3429, -1.7663]], "total_site_moment_bohr_magnetons": 1.8, "start_made_by": "relaxation in the learned potential PET-OMat", "start_angstrom": {"symbols": ["Mo", "Mo", "Mo", "Mo", "Mo", "Mo", "Mo", "Mo", "Mo", "Mo", "Mo", "Mo", "Mo", "Mo", "Mo", "Mo", "Mo", "Mo", "Mo", "Mo", "Mo", "Mo", "Mo", "Mo", "Mo", "Mo", "Mo", "Mo", "Mo", "Mo", "Mo", "Mo", "Mo", "Mo", "Mo", "Mo", "Mo", "Mo", "Mo", "Mo", "Mo", "Mo", "Mo", "Mo", "Mo", "Mo", "Mo", "Mo", "Mo", "Mo", "Mo", "Mo", "Mo", "Mo", "Mo", "Mo", "Mo", "Mo", "Mo", "Mo", "Mo", "Mo", "Mo", "Mo", "Mo", "Mo", "Mo", "Mo", "Mo", "Mo", "Mo", "Mo", "Mo", "Mo", "Mo", "Mo", "Mo", "Mo", "Mo", "Mo", "Mo", "Mo", "Mo", "Mo", "Mo", "Mo", "Mo", "Mo", "Mo", "Mo", "Mo", "Mo", "Mo", "Mo", "Mo", "Mo", "Fe"], "cell": [[8.912657, 0.0, 0.0], [4.456328, 7.718587, 0.0], [-1.931076, 0.771859, 22.430559]], "positions": [[-0.900212, 1.577911, 17.307282], [1.379833, 2.796061, 18.517182], [3.604421, 4.095649, 19.224032], [-0.82881, 1.519356, 20.226611], [1.375199, 2.79949, 21.108217], [3.610004, 4.080438, 22.024513], [1.092194, 0.73591, 0.506381], [3.31796, 2.010303, 1.39687], [5.540538, 3.304246, 2.326189], [1.094408, 0.716441, 3.277194], [3.316905, 2.012192, 3.968958], [5.631895, 3.125726, 5.165234], [1.271738, 2.935896, 16.07581], [5.734801, 8.069594, 15.350497], [3.478566, 1.663337, 14.373043], [1.27315, 2.932527, 13.487295], [5.726441, 8.081796, 12.57846], [3.489126, 1.659251, 11.660912], [1.2689, 2.940868, 10.745883], [1.268368, 0.368888, 9.836251], [3.490926, 1.665968, 8.942026], [1.267319, 2.942904, 8.017184], [1.2589, 0.385316, 7.088705], [3.490614, 1.666456, 6.379013], [1.329471, 5.433341, 17.318709], [3.582734, 6.672403, 18.516825], [5.828142, 7.946364, 19.221847], [1.379528, 5.343019, 20.225744], [3.621975, 6.647611, 21.124812], [5.8359, 7.936082, 22.024159], [3.313141, 4.583077, 0.506007], [5.55754, 5.86311, 1.405399], [7.768823, 7.163982, 2.326098], [3.321151, 4.574254, 3.276455], [5.546518, 5.870462, 3.97167], [7.860035, 6.985155, 5.165153], [3.500094, 6.79294, 16.044797], [3.509787, 4.215354, 15.352321], [5.731039, 5.506202, 14.418892], [3.518604, 6.781746, 13.460453], [3.501105, 4.227207, 12.578703], [5.72552, 5.512823, 11.666936], [3.506223, 6.794795, 10.733893], [3.496298, 4.227677, 9.836337], [5.720464, 5.524012, 8.942257], [3.495872, 6.801873, 8.015125], [3.486594, 4.244079, 7.088418], [5.720059, 5.524987, 6.380452], [3.5506, 1.581073, 17.290296], [5.832746, 2.793256, 18.546316], [8.053163, 4.095287, 19.226249], [3.590668, 1.517386, 20.227021], [5.831769, 2.819831, 21.133006], [8.061657, 4.080799, 22.025141], [5.534101, 0.73584, 0.506384], [7.774048, 2.023013, 1.407764], [9.997325, 3.304306, 2.326437], [5.547815, 0.716469, 3.277738], [7.773365, 2.013415, 3.97212], [10.089572, 3.125175, 5.165878], [5.732397, 2.909327, 16.075305], [10.186671, 8.077964, 15.066569], [7.973742, 1.662555, 14.372838], [5.729714, 2.952434, 13.469853], [10.180711, 8.087341, 12.486938], [7.960362, 1.659356, 11.661163], [5.725488, 2.951809, 10.736299], [5.724457, 0.369066, 9.829565], [7.949212, 1.666257, 8.942447], [5.723633, 2.943006, 8.014723], [5.713931, 0.385622, 7.082726], [7.948966, 1.665599, 6.381165], [5.783138, 5.43732, 17.30288], [8.074341, 6.66786, 18.533551], [10.28975, 7.94637, 19.51865], [5.832926, 5.371921, 20.17817], [8.042231, 6.648342, 21.129705], [10.293677, 7.936441, 22.121594], [7.768911, 4.591852, 0.498533], [9.990837, 5.863406, 1.406949], [12.225344, 7.163873, 2.335762], [7.777291, 4.575256, 3.279389], [10.000063, 5.870877, 3.972049], [12.318014, 6.983729, 5.169024], [7.974482, 6.799239, 16.06359], [7.957662, 4.216691, 15.354335], [10.183519, 5.490429, 14.371807], [7.940833, 6.782046, 13.46597], [7.952164, 4.227173, 12.579124], [10.180964, 5.505144, 11.660871], [7.944206, 6.794512, 10.735388], [7.952851, 4.227819, 9.836467], [10.176127, 5.522996, 8.942222], [7.951797, 6.80212, 8.014769], [7.942858, 4.244355, 7.087316], [10.176432, 5.524122, 6.380769], [5.778713, 0.293115, 17.297849]]}, "relaxed_by_dft_angstrom": {"symbols": ["Mo", "Mo", "Mo", "Mo", "Mo", "Mo", "Mo", "Mo", "Mo", "Mo", "Mo", "Mo", "Mo", "Mo", "Mo", "Mo", "Mo", "Mo", "Mo", "Mo", "Mo", "Mo", "Mo", "Mo", "Mo", "Mo", "Mo", "Mo", "Mo", "Mo", "Mo", "Mo", "Mo", "Mo", "Mo", "Mo", "Mo", "Mo", "Mo", "Mo", "Mo", "Mo", "Mo", "Mo", "Mo", "Mo", "Mo", "Mo", "Mo", "Mo", "Mo", "Mo", "Mo", "Mo", "Mo", "Mo", "Mo", "Mo", "Mo", "Mo", "Mo", "Mo", "Mo", "Mo", "Mo", "Mo", "Mo", "Mo", "Mo", "Mo", "Mo", "Mo", "Mo", "Mo", "Mo", "Mo", "Mo", "Mo", "Mo", "Mo", "Mo", "Mo", "Mo", "Mo", "Mo", "Mo", "Mo", "Mo", "Mo", "Mo", "Mo", "Mo", "Mo", "Mo", "Mo", "Mo", "Fe"], "cell": [[8.912657, 0.0, 0.0], [4.456328, 7.718587, 0.0], [-1.931076, 0.771859, 22.430559]], "positions": [[-0.906878, 1.575313, 17.306223], [1.3625, 2.814103, 18.53364], [3.586519, 4.101978, 19.24935], [-0.84741, 1.534752, 20.236002], [1.364658, 2.814525, 21.127388], [3.59646, 4.097718, 22.035072], [1.076778, 0.753108, 0.519962], [3.306901, 2.025625, 1.4102], [5.52773, 3.320542, 2.340045], [1.081696, 0.73041, 3.293322], [3.30764, 2.028386, 3.977786], [5.630944, 3.127725, 5.166103], [1.284763, 2.917157, 16.06111], [5.743891, 8.066128, 15.33274], [3.495858, 1.6439, 14.362177], [1.284309, 2.920929, 13.467106], [5.737851, 8.07091, 12.568127], [3.502297, 1.644239, 11.648592], [1.27909, 2.927783, 10.733125], [1.278986, 0.356923, 9.82568], [3.502846, 1.6535, 8.935131], [1.276158, 2.930032, 8.006477], [1.266029, 0.373945, 7.075456], [3.498394, 1.653668, 6.378961], [1.32537, 5.440997, 17.305176], [3.582369, 6.683777, 18.532974], [5.817639, 7.965859, 19.252645], [1.365795, 5.366336, 20.23281], [3.616103, 6.657887, 21.147192], [5.823577, 7.95422, 22.035352], [3.300754, 4.605544, 0.52086], [5.542805, 5.880869, 1.414306], [7.758239, 7.184151, 2.339629], [3.309202, 4.587604, 3.293532], [5.539272, 5.88593, 3.979173], [7.858011, 6.986482, 5.167108], [3.52435, 6.76675, 16.035554], [3.512444, 4.20073, 15.331281], [5.741411, 5.492135, 14.390667], [3.5328, 6.76935, 13.444737], [3.509775, 4.211347, 12.568442], [5.73673, 5.499446, 11.643411], [3.515753, 6.78234, 10.729463], [3.505728, 4.213848, 9.825634], [5.729515, 5.512891, 8.933883], [3.505178, 6.789043, 8.007438], [3.493119, 4.231394, 7.075258], [5.727193, 5.511987, 6.379026], [3.554994, 1.576754, 17.307377], [5.813926, 2.821021, 18.555291], [8.049029, 4.101854, 19.246634], [3.579779, 1.534229, 20.24046], [5.822786, 2.83843, 21.150813], [8.051748, 4.097123, 22.034544], [5.524778, 0.753295, 0.519027], [7.763784, 2.034502, 1.415043], [9.988268, 3.320781, 2.340829], [5.536964, 0.729324, 3.291384], [7.762727, 2.030371, 3.981141], [10.087408, 3.128446, 5.16436], [5.747295, 2.911374, 16.059139], [10.196562, 8.066987, 15.051088], [7.982402, 1.643361, 14.358459], [5.738948, 2.945773, 13.448738], [10.192187, 8.073732, 12.494416], [7.970342, 1.64435, 11.648224], [5.735599, 2.93811, 10.729811], [5.734595, 0.355882, 9.821198], [7.955225, 1.653661, 8.935958], [5.733069, 2.929575, 8.003619], [5.721196, 0.37284, 7.062821], [7.959541, 1.651371, 6.379819], [5.779782, 5.438173, 17.298575], [8.043848, 6.682826, 18.547303], [10.277872, 7.958662, 19.538556], [5.820986, 5.386465, 20.201606], [8.028746, 6.657608, 21.149565], [10.282129, 7.953051, 22.10881], [7.757044, 4.610756, 0.527709], [9.984126, 5.880187, 1.415325], [12.214434, 7.181097, 2.350866], [7.766589, 4.588114, 3.292569], [9.988644, 5.887767, 3.981908], [12.318738, 6.984112, 5.175218], [7.97248, 6.767935, 16.050372], [7.97382, 4.201629, 15.328471], [10.196062, 5.478213, 14.356144], [7.946385, 6.770111, 13.447506], [7.965208, 4.21189, 12.568615], [10.192537, 5.493416, 11.648456], [7.954938, 6.782422, 10.729569], [7.964036, 4.214272, 9.825082], [10.184965, 5.515164, 8.93663], [7.960732, 6.788943, 8.004457], [7.950672, 4.231599, 7.071569], [10.18702, 5.510692, 6.380967], [5.778956, 0.289802, 17.294508]]}}, {"cell": "clean Σ5(310) tilt boundary", "k_mesh": [4, 3, 2], "energy_eV": -536478.7036538422, "stress_GPa": [[3.341, 0.0, -0.0], [0.0, 1.9473, -0.0], [-0.0, -0.0, 0.4191]], "total_site_moment_bohr_magnetons": 0.0, "start_made_by": "relaxation in the learned potential PET-OMat", "start_angstrom": {"symbols": ["Mo", "Mo", "Mo", "Mo", "Mo", "Mo", "Mo", "Mo", "Mo", "Mo", "Mo", "Mo", "Mo", "Mo", "Mo", "Mo", "Mo", "Mo", "Mo", "Mo", "Mo", "Mo", "Mo", "Mo", "Mo", "Mo", "Mo", "Mo", "Mo", "Mo", "Mo", "Mo", "Mo", "Mo", "Mo", "Mo", "Mo", "Mo", "Mo", "Mo", "Mo", "Mo", "Mo", "Mo", "Mo", "Mo", "Mo", "Mo", "Mo", "Mo", "Mo", "Mo", "Mo", "Mo", "Mo", "Mo", "Mo", "Mo", "Mo", "Mo", "Mo", "Mo", "Mo", "Mo", "Mo", "Mo", "Mo", "Mo", "Mo", "Mo", "Mo", "Mo", "Mo", "Mo", "Mo", "Mo", "Mo", "Mo", "Mo", "Mo", "Mo", "Mo", "Mo", "Mo", "Mo", "Mo", "Mo", "Mo", "Mo", "Mo", "Mo", "Mo", "Mo", "Mo", "Mo", "Mo", "Mo", "Mo", "Mo", "Mo", "Mo", "Mo", "Mo", "Mo", "Mo", "Mo", "Mo", "Mo"], "cell": [[9.4533, 0.0, 0.0], [0.0, 9.964653, 0.0], [0.0, 0.0, 18.447028]], "positions": [[1.595761, 3.231498, 14.533209], [3.253524, 1.236072, 15.439747], [3.229547, 4.246029, 16.446156], [1.664673, 2.236497, 17.459469], [0.089123, 0.262707, 18.42249], [3.229547, 3.235501, 0.988775], [1.677974, 1.263132, 1.995184], [1.595761, 4.250032, 2.901722], [3.5426, 2.213315, 4.105708], [1.96705, 0.285889, 13.329222], [2.338338, 3.231498, 12.125236], [0.680576, 1.236072, 11.218698], [3.855652, 4.246029, 10.212289], [2.269427, 2.236497, 9.198976], [0.693877, 0.262707, 8.235955], [3.855652, 3.235501, 7.222642], [2.256126, 1.263132, 6.216233], [2.338338, 4.250032, 5.309695], [3.171311, 8.213825, 14.533209], [4.829074, 6.218399, 15.439747], [4.805097, 9.228356, 16.446156], [3.240223, 7.218823, 17.459469], [1.664673, 5.245033, 18.42249], [4.805097, 8.217828, 0.988775], [3.253524, 6.245458, 1.995184], [3.171311, 9.232358, 2.901722], [5.11815, 7.195641, 4.105708], [3.5426, 5.268216, 13.329222], [3.913888, 8.213825, 12.125236], [2.256126, 6.218399, 11.218698], [5.431202, 9.228356, 10.212289], [3.844977, 7.218823, 9.198976], [2.269427, 5.245033, 8.235955], [5.431202, 8.217828, 7.222642], [3.831676, 6.245458, 6.216233], [3.913888, 9.232358, 5.309695], [4.746861, 3.231498, 14.533209], [6.404624, 1.236072, 15.439747], [6.380647, 4.246029, 16.446156], [4.815773, 2.236497, 17.459469], [3.240223, 0.262707, 18.42249], [6.380647, 3.235501, 0.988775], [4.829074, 1.263132, 1.995184], [4.746861, 4.250032, 2.901722], [6.6937, 2.213315, 4.105708], [5.11815, 0.285889, 13.329222], [5.489438, 3.231498, 12.125236], [3.831676, 1.236072, 11.218698], [7.006752, 4.246029, 10.212289], [5.420527, 2.236497, 9.198976], [3.844977, 0.262707, 8.235955], [7.006752, 3.235501, 7.222642], [5.407226, 1.263132, 6.216233], [5.489438, 4.250032, 5.309695], [6.322411, 8.213825, 14.533209], [7.980174, 6.218399, 15.439747], [7.956197, 9.228356, 16.446156], [6.391323, 7.218823, 17.459469], [4.815773, 5.245033, 18.42249], [7.956197, 8.217828, 0.988775], [6.404624, 6.245458, 1.995184], [6.322411, 9.232358, 2.901722], [8.26925, 7.195641, 4.105708], [6.6937, 5.268216, 13.329222], [7.064988, 8.213825, 12.125236], [5.407226, 6.218399, 11.218698], [8.582302, 9.228356, 10.212289], [6.996077, 7.218823, 9.198976], [5.420527, 5.245033, 8.235955], [8.582302, 8.217828, 7.222642], [6.982776, 6.245458, 6.216233], [7.064988, 9.232358, 5.309695], [7.897961, 3.231498, 14.533209], [0.102424, 1.236072, 15.439747], [0.078447, 4.246029, 16.446156], [7.966873, 2.236497, 17.459469], [6.391323, 0.262707, 18.42249], [0.078447, 3.235501, 0.988775], [7.980174, 1.263132, 1.995184], [7.897961, 4.250032, 2.901722], [0.3915, 2.213315, 4.105708], [8.26925, 0.285889, 13.329222], [8.640538, 3.231498, 12.125236], [6.982776, 1.236072, 11.218698], [0.704552, 4.246029, 10.212289], [8.571627, 2.236497, 9.198976], [6.996077, 0.262707, 8.235955], [0.704552, 3.235501, 7.222642], [8.558326, 1.263132, 6.216233], [8.640538, 4.250032, 5.309695], [0.020211, 8.213825, 14.533209], [1.677974, 6.218399, 15.439747], [1.653997, 9.228356, 16.446156], [0.089123, 7.218823, 17.459469], [7.966873, 5.245033, 18.42249], [1.653997, 8.217828, 0.988775], [0.102424, 6.245458, 1.995184], [0.020211, 9.232358, 2.901722], [1.96705, 7.195641, 4.105708], [0.3915, 5.268216, 13.329222], [0.762788, 8.213825, 12.125236], [8.558326, 6.218399, 11.218698], [2.280102, 9.228356, 10.212289], [0.693877, 7.218823, 9.198976], [8.571627, 5.245033, 8.235955], [2.280102, 8.217828, 7.222642], [0.680576, 6.245458, 6.216233], [0.762788, 9.232358, 5.309695]]}, "relaxed_by_dft_angstrom": {"symbols": ["Mo", "Mo", "Mo", "Mo", "Mo", "Mo", "Mo", "Mo", "Mo", "Mo", "Mo", "Mo", "Mo", "Mo", "Mo", "Mo", "Mo", "Mo", "Mo", "Mo", "Mo", "Mo", "Mo", "Mo", "Mo", "Mo", "Mo", "Mo", "Mo", "Mo", "Mo", "Mo", "Mo", "Mo", "Mo", "Mo", "Mo", "Mo", "Mo", "Mo", "Mo", "Mo", "Mo", "Mo", "Mo", "Mo", "Mo", "Mo", "Mo", "Mo", "Mo", "Mo", "Mo", "Mo", "Mo", "Mo", "Mo", "Mo", "Mo", "Mo", "Mo", "Mo", "Mo", "Mo", "Mo", "Mo", "Mo", "Mo", "Mo", "Mo", "Mo", "Mo", "Mo", "Mo", "Mo", "Mo", "Mo", "Mo", "Mo", "Mo", "Mo", "Mo", "Mo", "Mo", "Mo", "Mo", "Mo", "Mo", "Mo", "Mo", "Mo", "Mo", "Mo", "Mo", "Mo", "Mo", "Mo", "Mo", "Mo", "Mo", "Mo", "Mo", "Mo", "Mo", "Mo", "Mo", "Mo", "Mo"], "cell": [[9.4533, 0.0, 0.0], [0.0, 9.964653, 0.0], [0.0, 0.0, 18.447028]], "positions": [[1.545399, 3.231397, 14.525687], [3.215386, 1.236383, 15.444027], [3.210681, 4.246553, 16.451432], [1.638104, 2.239576, 17.453276], [0.062554, 0.259628, 18.428683], [3.210681, 3.234977, 0.983498], [1.639836, 1.262821, 1.990903], [1.545399, 4.250133, 2.909244], [3.5426, 2.216938, 4.105708], [1.96705, 0.282266, 13.329222], [2.388701, 3.231397, 12.132758], [0.718713, 1.236383, 11.214417], [3.874518, 4.246553, 10.207012], [2.295996, 2.239576, 9.205169], [0.720446, 0.259628, 8.229762], [3.874518, 3.234977, 7.227918], [2.294263, 1.262821, 6.220513], [2.388701, 4.250133, 5.302173], [3.120949, 8.213724, 14.525687], [4.790936, 6.218709, 15.444027], [4.786231, 9.22888, 16.451432], [3.213654, 7.221902, 17.453276], [1.638104, 5.241955, 18.428683], [4.786231, 8.217304, 0.983498], [3.215386, 6.245147, 1.990903], [3.120949, 9.23246, 2.909244], [5.11815, 7.199264, 4.105708], [3.5426, 5.264593, 13.329222], [3.964251, 8.213724, 12.132758], [2.294263, 6.218709, 11.214417], [5.450068, 9.22888, 10.207012], [3.871546, 7.221902, 9.205169], [2.295996, 5.241955, 8.229762], [5.450068, 8.217304, 7.227918], [3.869813, 6.245147, 6.220513], [3.964251, 9.23246, 5.302173], [4.696499, 3.231397, 14.525687], [6.366486, 1.236383, 15.444027], [6.361781, 4.246553, 16.451432], [4.789204, 2.239576, 17.453276], [3.213654, 0.259628, 18.428683], [6.361781, 3.234977, 0.983498], [4.790936, 1.262821, 1.990903], [4.696499, 4.250133, 2.909244], [6.6937, 2.216938, 4.105708], [5.11815, 0.282266, 13.329222], [5.539801, 3.231397, 12.132758], [3.869813, 1.236383, 11.214417], [7.025618, 4.246553, 10.207012], [5.447096, 2.239576, 9.205169], [3.871546, 0.259628, 8.229762], [7.025618, 3.234977, 7.227918], [5.445363, 1.262821, 6.220513], [5.539801, 4.250133, 5.302173], [6.272049, 8.213724, 14.525687], [7.942036, 6.218709, 15.444027], [7.937331, 9.22888, 16.451432], [6.364754, 7.221902, 17.453276], [4.789204, 5.241955, 18.428683], [7.937331, 8.217304, 0.983498], [6.366486, 6.245147, 1.990903], [6.272049, 9.23246, 2.909244], [8.26925, 7.199264, 4.105708], [6.6937, 5.264593, 13.329222], [7.115351, 8.213724, 12.132758], [5.445363, 6.218709, 11.214417], [8.601168, 9.22888, 10.207012], [7.022646, 7.221902, 9.205169], [5.447096, 5.241955, 8.229762], [8.601168, 8.217304, 7.227918], [7.020913, 6.245147, 6.220513], [7.115351, 9.23246, 5.302173], [7.847599, 3.231397, 14.525687], [0.064286, 1.236383, 15.444027], [0.059581, 4.246553, 16.451432], [7.940304, 2.239576, 17.453276], [6.364754, 0.259628, 18.428683], [0.059581, 3.234977, 0.983498], [7.942036, 1.262821, 1.990903], [7.847599, 4.250133, 2.909244], [0.3915, 2.216938, 4.105708], [8.26925, 0.282266, 13.329222], [8.690901, 3.231397, 12.132758], [7.020913, 1.236383, 11.214417], [0.723418, 4.246553, 10.207012], [8.598196, 2.239576, 9.205169], [7.022646, 0.259628, 8.229762], [0.723418, 3.234977, 7.227918], [8.596463, 1.262821, 6.220513], [8.690901, 4.250133, 5.302173], [-0.030151, 8.213724, 14.525687], [1.639836, 6.218709, 15.444027], [1.635131, 9.22888, 16.451432], [0.062554, 7.221902, 17.453276], [7.940304, 5.241955, 18.428683], [1.635131, 8.217304, 0.983498], [0.064286, 6.245147, 1.990903], [-0.030151, 9.23246, 2.909244], [1.96705, 7.199264, 4.105708], [0.3915, 5.264593, 13.329222], [0.813151, 8.213724, 12.132758], [8.596463, 6.218709, 11.214417], [2.298968, 9.22888, 10.207012], [0.720446, 7.221902, 9.205169], [8.598196, 5.241955, 8.229762], [2.298968, 8.217304, 7.227918], [0.718713, 6.245147, 6.220513], [0.813151, 9.23246, 5.302173]]}}, {"cell": "Σ5(310) tilt boundary with one Fe", "site": "in place of one Mo, 0.1 Å from site 2, with like sites only 2.54 Å apart, 13 neighbours at 2.50–3.42 Å and the next at 4.05, +2.8 µB", "energy_from_the_grain_eV": -0.277, "dft_version": "0.2.0", "k_mesh": [4, 3, 2], "energy_eV": -535996.6634673158, "stress_GPa": [[3.7613, 0.0382, 0.1526], [0.0382, 2.4574, -0.1138], [0.1526, -0.1138, 1.03]], "total_site_moment_bohr_magnetons": 2.81, "start_made_by": "relaxation in the learned potential PET-OMat", "start_angstrom": {"symbols": ["Mo", "Mo", "Mo", "Mo", "Mo", "Mo", "Mo", "Mo", "Mo", "Mo", "Mo", "Mo", "Mo", "Mo", "Mo", "Mo", "Mo", "Mo", "Mo", "Mo", "Mo", "Mo", "Mo", "Mo", "Mo", "Mo", "Mo", "Mo", "Mo", "Mo", "Mo", "Mo", "Mo", "Mo", "Mo", "Mo", "Mo", "Mo", "Mo", "Mo", "Mo", "Mo", "Mo", "Mo", "Mo", "Mo", "Mo", "Mo", "Mo", "Mo", "Mo", "Mo", "Mo", "Mo", "Mo", "Mo", "Mo", "Mo", "Mo", "Mo", "Mo", "Fe", "Mo", "Mo", "Mo", "Mo", "Mo", "Mo", "Mo", "Mo", "Mo", "Mo", "Mo", "Mo", "Mo", "Mo", "Mo", "Mo", "Mo", "Mo", "Mo", "Mo", "Mo", "Mo", "Mo", "Mo", "Mo", "Mo", "Mo", "Mo", "Mo", "Mo", "Mo", "Mo", "Mo", "Mo", "Mo", "Mo", "Mo", "Mo", "Mo", "Mo", "Mo", "Mo", "Mo", "Mo", "Mo", "Mo"], "cell": [[9.4533, 0.0, 0.0], [0.0, 9.964653, 0.0], [0.0, 0.0, 18.447028]], "positions": [[1.55445, 3.228958, 14.53792], [3.226601, 1.231771, 15.463072], [3.224422, 4.241872, 16.467058], [1.657685, 2.233336, 17.473076], [0.080797, 0.256963, 18.445238], [3.227503, 3.229668, 1.000865], [1.672298, 1.254759, 2.015646], [1.558593, 4.252516, 2.913776], [3.546789, 2.211578, 4.107719], [1.968598, 0.283491, 13.340232], [2.379686, 3.23631, 12.138485], [0.709139, 1.242107, 11.218449], [3.864727, 4.254739, 10.211126], [2.280128, 2.246568, 9.209964], [0.698069, 0.264686, 8.227829], [3.859208, 3.248467, 7.231733], [2.267664, 1.273412, 6.228575], [2.37723, 4.256645, 5.308204], [3.129651, 8.213691, 14.535249], [4.800319, 6.21576, 15.459738], [4.802195, 9.223052, 16.475685], [3.227638, 7.216004, 17.463072], [1.653783, 5.23962, 18.441437], [4.817681, 8.212171, 1.014876], [3.234973, 6.245948, 2.00564], [3.169929, 9.222293, 2.915121], [5.131931, 7.266103, 4.10344], [3.545125, 5.262911, 13.339419], [3.957698, 8.219866, 12.13655], [2.286981, 6.225884, 11.222869], [5.43899, 9.235802, 10.207558], [3.858779, 7.230151, 9.201645], [2.282084, 5.251787, 8.234031], [5.435165, 8.235514, 7.214985], [3.860735, 6.260122, 6.204038], [3.919252, 9.251063, 5.326157], [4.70632, 3.22786, 14.541607], [6.37553, 1.230561, 15.469186], [6.373425, 4.241961, 16.469777], [4.807801, 2.227827, 17.487222], [3.24256, 0.25411, 18.456403], [6.373994, 3.224495, 1.006712], [4.859719, 1.20867, 2.05803], [4.707913, 4.252871, 2.915482], [6.690129, 2.209607, 4.094389], [5.120868, 0.284504, 13.341713], [5.532876, 3.237359, 12.139686], [3.861984, 1.243238, 11.222802], [7.01508, 4.254941, 10.208863], [5.433009, 2.248172, 9.209181], [3.85385, 0.270196, 8.238659], [7.011037, 3.244478, 7.227967], [5.422431, 1.272855, 6.229239], [5.529661, 4.260328, 5.304569], [6.278965, 8.21469, 14.536769], [7.949064, 6.216559, 15.457809], [7.951791, 9.226453, 16.468332], [6.37968, 7.220473, 17.474941], [4.805739, 5.239209, 18.447004], [7.957112, 8.2205, 0.998711], [6.384243, 6.269609, 2.021881], [6.385124, 9.210301, 2.80799], [8.26326, 7.197268, 4.104137], [6.694891, 5.265294, 13.338873], [7.107788, 8.220261, 12.135784], [5.439509, 6.226333, 11.218165], [8.587557, 9.232658, 10.201017], [7.008724, 7.232787, 9.196077], [5.43419, 5.256113, 8.227707], [8.564043, 8.231719, 7.196352], [7.001907, 6.266674, 6.206182], [7.03693, 9.263365, 5.157155], [7.853988, 3.23004, 14.537575], [0.073064, 1.233084, 15.458418], [0.071286, 4.242701, 16.463637], [7.956999, 2.234819, 17.474902], [6.386723, 0.245423, 18.469631], [0.079034, 3.234876, 0.994264], [7.971045, 1.259025, 2.017936], [7.858381, 4.24974, 2.913873], [0.388829, 2.217829, 4.108939], [8.269061, 0.28522, 13.3382], [8.68156, 3.23599, 12.137595], [7.012594, 1.240971, 11.21109], [0.71201, 4.253672, 10.209666], [8.582775, 2.244567, 9.201852], [7.005812, 0.259648, 8.202796], [0.70591, 3.240353, 7.229563], [8.556071, 1.2525, 6.20237], [8.677009, 4.253492, 5.305239], [-0.024597, 8.214845, 14.531701], [1.648305, 6.216896, 15.456349], [1.651431, 9.227101, 16.46736], [0.081423, 7.21812, 17.458605], [7.952312, 5.240964, 18.444512], [1.659315, 8.21683, 0.997426], [0.078699, 6.246393, 1.995764], [-0.019033, 9.226569, 2.906635], [1.960567, 7.204086, 4.110189], [0.392868, 5.26371, 13.337523], [0.803644, 8.219434, 12.134864], [8.588531, 6.225636, 11.217324], [2.285839, 9.234848, 10.210567], [0.702952, 7.229052, 9.204148], [8.58297, 5.254295, 8.227816], [2.274938, 8.22384, 7.231915], [0.70336, 6.252398, 6.220761], [0.782891, 9.239961, 5.304252]]}, "relaxed_by_dft_angstrom": {"symbols": ["Mo", "Mo", "Mo", "Mo", "Mo", "Mo", "Mo", "Mo", "Mo", "Mo", "Mo", "Mo", "Mo", "Mo", "Mo", "Mo", "Mo", "Mo", "Mo", "Mo", "Mo", "Mo", "Mo", "Mo", "Mo", "Mo", "Mo", "Mo", "Mo", "Mo", "Mo", "Mo", "Mo", "Mo", "Mo", "Mo", "Mo", "Mo", "Mo", "Mo", "Mo", "Mo", "Mo", "Mo", "Mo", "Mo", "Mo", "Mo", "Mo", "Mo", "Mo", "Mo", "Mo", "Mo", "Mo", "Mo", "Mo", "Mo", "Mo", "Mo", "Mo", "Fe", "Mo", "Mo", "Mo", "Mo", "Mo", "Mo", "Mo", "Mo", "Mo", "Mo", "Mo", "Mo", "Mo", "Mo", "Mo", "Mo", "Mo", "Mo", "Mo", "Mo", "Mo", "Mo", "Mo", "Mo", "Mo", "Mo", "Mo", "Mo", "Mo", "Mo", "Mo", "Mo", "Mo", "Mo", "Mo", "Mo", "Mo", "Mo", "Mo", "Mo", "Mo", "Mo", "Mo", "Mo", "Mo", "Mo"], "cell": [[9.4533, 0.0, 0.0], [0.0, 9.964653, 0.0], [0.0, 0.0, 18.447028]], "positions": [[1.547379, 3.228803, 14.535301], [3.222509, 1.234775, 15.460049], [3.214131, 4.242415, 16.464094], [1.644608, 2.234001, 17.469845], [0.071112, 0.257442, 18.439629], [3.214359, 3.230963, 1.000452], [1.654488, 1.252242, 2.010662], [1.544937, 4.251661, 2.917336], [3.53869, 2.217924, 4.10987], [1.967915, 0.284288, 13.338292], [2.386129, 3.237601, 12.14034], [0.714973, 1.242304, 11.217588], [3.872531, 4.255122, 10.211551], [2.29129, 2.247198, 9.211468], [0.712875, 0.265753, 8.227623], [3.870837, 3.247175, 7.231757], [2.278768, 1.275714, 6.228119], [2.386161, 4.255656, 5.308234], [3.126479, 8.215753, 14.535738], [4.799234, 6.215214, 15.457959], [4.791441, 9.226402, 16.46284], [3.216599, 7.217505, 17.460303], [1.641213, 5.24036, 18.438255], [4.798326, 8.208454, 0.998689], [3.225278, 6.245001, 1.995901], [3.153673, 9.221788, 2.911336], [5.133859, 7.239702, 4.118687], [3.543103, 5.266338, 13.340733], [3.967528, 8.218599, 12.140602], [2.290953, 6.225142, 11.219253], [5.448367, 9.236328, 10.211914], [3.870335, 7.231847, 9.202678], [2.291031, 5.254472, 8.23466], [5.449835, 8.233989, 7.22105], [3.867016, 6.256565, 6.206462], [3.961272, 9.253543, 5.298595], [4.698711, 3.229631, 14.535143], [6.372077, 1.230488, 15.471607], [6.363323, 4.24205, 16.462699], [4.794297, 2.229605, 17.476106], [3.225022, 0.255944, 18.448743], [6.36086, 3.231341, 1.003392], [4.82806, 1.232191, 2.037497], [4.69649, 4.262697, 2.921004], [6.677089, 2.198235, 4.094661], [5.120457, 0.288053, 13.338165], [5.538098, 3.240194, 12.140355], [3.866673, 1.241952, 11.220132], [7.024068, 4.255132, 10.20867], [5.444937, 2.24918, 9.212918], [3.865245, 0.27005, 8.234757], [7.022403, 3.245554, 7.230067], [5.429298, 1.279244, 6.235953], [5.537087, 4.25348, 5.305205], [6.272775, 8.214918, 14.531944], [7.947745, 6.214898, 15.456839], [7.94171, 9.227512, 16.456238], [6.36868, 7.216574, 17.465126], [4.794111, 5.235579, 18.441707], [7.954201, 8.208604, 0.9768], [6.378625, 6.26769, 2.01292], [6.35001, 9.216892, 2.856071], [8.253963, 7.208201, 4.109648], [6.696258, 5.265234, 13.335798], [7.116028, 8.220036, 12.138892], [5.442107, 6.225564, 11.21684], [8.598916, 9.232639, 10.205208], [7.019801, 7.23217, 9.201714], [5.441907, 5.255792, 8.228605], [8.585731, 8.232864, 7.2057], [7.007905, 6.257438, 6.214798], [7.078044, 9.261503, 5.249552], [7.845655, 3.227947, 14.531656], [0.071452, 1.234812, 15.456656], [0.060931, 4.242512, 16.460465], [7.945235, 2.233899, 17.467535], [6.371122, 0.243128, 18.473762], [0.067047, 3.231845, 0.995059], [7.952053, 1.250699, 2.002933], [7.844037, 4.23819, 2.916643], [0.382939, 2.22307, 4.111165], [8.272044, 0.286032, 13.336428], [8.689413, 3.236418, 12.140192], [7.018207, 1.242816, 11.21774], [0.721378, 4.254116, 10.210225], [8.594465, 2.245222, 9.208037], [7.019394, 0.267886, 8.22456], [0.717256, 3.242228, 7.229936], [8.57347, 1.263743, 6.211369], [8.685602, 4.255147, 5.300535], [-0.029694, 8.214172, 14.532943], [1.649205, 6.215741, 15.448143], [1.641256, 9.225825, 16.462153], [0.06889, 7.218476, 17.460965], [7.942308, 5.234635, 18.441942], [1.649398, 8.213956, 0.995259], [0.070107, 6.24189, 1.998446], [-0.034907, 9.221688, 2.906308], [1.966129, 7.195893, 4.113315], [0.39397, 5.264431, 13.33456], [0.81314, 8.218583, 12.1376], [8.593297, 6.224718, 11.216452], [2.295988, 9.234136, 10.213412], [0.716649, 7.229832, 9.206101], [8.592071, 5.253737, 8.229502], [2.291309, 8.226988, 7.224941], [0.713373, 6.254928, 6.221766], [0.817626, 9.24231, 5.294066]]}}, {"cell": "Σ5(310) tilt boundary with one Fe", "site": "in place of one Mo, 0.1 Å from site 3, 13 neighbours at 2.62–3.15 Å and the next at 4.04, +2.8 µB", "energy_from_the_grain_eV": -0.121, "dft_version": "0.2.0", "k_mesh": [4, 3, 2], "energy_eV": -535996.5109742172, "stress_GPa": [[3.8505, -0.0869, -0.0535], [-0.0869, 2.4543, 0.1355], [-0.0535, 0.1355, 0.83]], "total_site_moment_bohr_magnetons": 2.68, "start_made_by": "relaxation in the learned potential PET-OMat", "start_angstrom": {"symbols": ["Mo", "Mo", "Mo", "Mo", "Mo", "Mo", "Mo", "Mo", "Mo", "Mo", "Mo", "Mo", "Mo", "Mo", "Mo", "Mo", "Mo", "Mo", "Mo", "Mo", "Mo", "Mo", "Mo", "Mo", "Mo", "Mo", "Mo", "Mo", "Mo", "Mo", "Mo", "Mo", "Mo", "Mo", "Mo", "Mo", "Mo", "Mo", "Mo", "Mo", "Mo", "Mo", "Fe", "Mo", "Mo", "Mo", "Mo", "Mo", "Mo", "Mo", "Mo", "Mo", "Mo", "Mo", "Mo", "Mo", "Mo", "Mo", "Mo", "Mo", "Mo", "Mo", "Mo", "Mo", "Mo", "Mo", "Mo", "Mo", "Mo", "Mo", "Mo", "Mo", "Mo", "Mo", "Mo", "Mo", "Mo", "Mo", "Mo", "Mo", "Mo", "Mo", "Mo", "Mo", "Mo", "Mo", "Mo", "Mo", "Mo", "Mo", "Mo", "Mo", "Mo", "Mo", "Mo", "Mo", "Mo", "Mo", "Mo", "Mo", "Mo", "Mo", "Mo", "Mo", "Mo", "Mo", "Mo", "Mo"], "cell": [[9.4533, 0.0, 0.0], [0.0, 9.964653, 0.0], [0.0, 0.0, 18.447028]], "positions": [[1.547855, 3.23935, 14.533666], [3.214199, 1.245355, 15.45914], [3.212541, 4.259366, 16.463414], [1.641507, 2.251152, 17.462403], [0.064746, 0.271741, 18.442593], [3.211464, 3.250617, 0.987839], [1.664703, 1.27835, 1.990676], [1.549318, 4.251797, 2.90741], [3.578551, 2.137776, 4.088038], [1.969825, 0.285125, 13.337651], [2.391173, 3.229734, 12.139068], [0.720208, 1.233958, 11.218142], [3.878137, 4.23961, 10.209104], [2.299026, 2.232091, 9.205573], [0.722171, 0.253886, 8.232868], [3.881059, 3.222988, 7.221059], [2.300017, 1.252659, 6.213873], [2.414021, 4.22063, 5.283727], [3.124695, 8.22358, 14.53929], [4.789994, 6.228195, 15.455373], [4.786892, 9.242257, 16.465262], [3.215724, 7.237363, 17.472509], [1.636046, 5.260331, 18.43852], [4.779582, 8.253963, 0.998993], [3.225989, 6.25504, 2.012163], [3.124682, 9.27686, 2.921718], [5.117835, 7.206775, 4.105922], [3.544614, 5.266366, 13.33771], [3.967404, 8.211764, 12.142369], [2.29626, 6.214651, 11.217501], [5.452621, 9.223722, 10.213675], [3.87428, 7.214003, 9.211365], [2.300778, 5.230127, 8.227381], [5.452224, 8.207505, 7.235602], [3.875717, 6.230907, 6.224484], [3.949634, 9.204767, 5.319668], [4.699472, 3.238218, 14.539233], [6.36437, 1.245363, 15.457162], [6.362264, 4.257613, 16.464493], [4.790948, 2.24735, 17.47803], [3.222767, 0.278157, 18.450249], [6.3558, 3.239023, 0.989921], [4.792903, 1.304798, 1.926371], [4.700131, 4.211729, 2.900777], [6.689418, 2.222384, 4.113738], [5.120363, 0.286194, 13.337885], [5.541824, 3.230235, 12.140724], [3.871389, 1.233611, 11.218359], [7.029075, 4.240529, 10.21016], [5.4506, 2.23248, 9.205264], [3.874286, 0.251887, 8.232507], [7.030751, 3.228462, 7.224267], [5.443457, 1.248658, 6.209745], [5.547605, 4.246957, 5.297121], [6.274017, 8.222907, 14.538136], [7.940693, 6.228442, 15.45465], [7.939877, 9.237815, 16.462916], [6.364376, 7.235446, 17.470117], [4.789328, 5.258166, 18.443513], [7.924813, 8.237781, 1.006801], [6.365754, 6.264968, 2.009823], [6.200664, 9.306114, 2.926323], [8.264588, 7.203594, 4.105734], [6.694968, 5.267631, 13.337863], [7.118448, 8.212543, 12.142023], [5.447216, 6.215565, 11.218487], [8.603344, 9.224499, 10.211474], [7.026212, 7.215298, 9.210729], [5.451686, 5.232607, 8.232199], [8.599657, 8.20987, 7.228894], [7.026895, 6.239379, 6.223933], [7.104156, 9.224609, 5.292116], [7.848412, 3.24013, 14.534378], [0.063088, 1.245953, 15.456529], [0.060766, 4.257848, 16.463294], [7.938355, 2.251176, 17.464051], [6.366665, 0.2692, 18.438244], [0.057578, 3.244214, 0.99078], [7.919029, 1.275427, 1.991669], [7.844263, 4.252568, 2.906578], [0.397394, 2.215668, 4.107332], [8.271009, 0.285546, 13.337606], [8.693243, 3.229891, 12.139047], [7.022197, 1.234284, 11.217895], [0.726628, 4.240388, 10.209199], [8.601347, 2.23382, 9.205471], [7.024879, 0.253265, 8.230047], [0.730831, 3.227314, 7.222737], [8.596605, 1.255569, 6.216324], [8.701, 4.247436, 5.298378], [-0.026798, 8.222875, 14.537939], [1.639606, 6.228197, 15.452479], [1.634008, 9.238047, 16.463288], [0.062861, 7.235635, 17.469481], [7.940803, 5.258723, 18.43975], [1.633478, 8.234524, 1.001436], [0.067441, 6.258694, 2.001722], [-0.042504, 9.253787, 2.917885], [1.967245, 7.203087, 4.111515], [0.393034, 5.267005, 13.337827], [0.816341, 8.211605, 12.141881], [8.598176, 6.21585, 11.217762], [2.301109, 9.223737, 10.213744], [0.722828, 7.214819, 9.20899], [8.603089, 5.233772, 8.23036], [2.294539, 8.204481, 7.23863], [0.728151, 6.234549, 6.220551], [0.807448, 9.224475, 5.309847]]}, "relaxed_by_dft_angstrom": {"symbols": ["Mo", "Mo", "Mo", "Mo", "Mo", "Mo", "Mo", "Mo", "Mo", "Mo", "Mo", "Mo", "Mo", "Mo", "Mo", "Mo", "Mo", "Mo", "Mo", "Mo", "Mo", "Mo", "Mo", "Mo", "Mo", "Mo", "Mo", "Mo", "Mo", "Mo", "Mo", "Mo", "Mo", "Mo", "Mo", "Mo", "Mo", "Mo", "Mo", "Mo", "Mo", "Mo", "Fe", "Mo", "Mo", "Mo", "Mo", "Mo", "Mo", "Mo", "Mo", "Mo", "Mo", "Mo", "Mo", "Mo", "Mo", "Mo", "Mo", "Mo", "Mo", "Mo", "Mo", "Mo", "Mo", "Mo", "Mo", "Mo", "Mo", "Mo", "Mo", "Mo", "Mo", "Mo", "Mo", "Mo", "Mo", "Mo", "Mo", "Mo", "Mo", "Mo", "Mo", "Mo", "Mo", "Mo", "Mo", "Mo", "Mo", "Mo", "Mo", "Mo", "Mo", "Mo", "Mo", "Mo", "Mo", "Mo", "Mo", "Mo", "Mo", "Mo", "Mo", "Mo", "Mo", "Mo", "Mo", "Mo"], "cell": [[9.4533, 0.0, 0.0], [0.0, 9.964653, 0.0], [0.0, 0.0, 18.447028]], "positions": [[1.544706, 3.240338, 14.532402], [3.214298, 1.246567, 15.453997], [3.209313, 4.258025, 16.458274], [1.63592, 2.252087, 17.458696], [0.059637, 0.273544, 18.440706], [3.205637, 3.250488, 0.987572], [1.668615, 1.278332, 1.988581], [1.551231, 4.250686, 2.914808], [3.567803, 2.155316, 4.107692], [1.966671, 0.283577, 13.337358], [2.39272, 3.229573, 12.140689], [0.718678, 1.232996, 11.216861], [3.880248, 4.239859, 10.210999], [2.302371, 2.231622, 9.206817], [0.724546, 0.253639, 8.234031], [3.883966, 3.224839, 7.223745], [2.297682, 1.250173, 6.21592], [2.408403, 4.215664, 5.287546], [3.123137, 8.222736, 14.537321], [4.791298, 6.228521, 15.453573], [4.78435, 9.240217, 16.461142], [3.212249, 7.233115, 17.469997], [1.634116, 5.259855, 18.436564], [4.774224, 8.255387, 1.000636], [3.224763, 6.249391, 2.011336], [3.111952, 9.265849, 2.9317], [5.12032, 7.214423, 4.097897], [3.541466, 5.266928, 13.336892], [3.969166, 8.211585, 12.142737], [2.294791, 6.212611, 11.216015], [5.454295, 9.224722, 10.213697], [3.875784, 7.214104, 9.209814], [2.302811, 5.231666, 8.2269], [5.454165, 8.209228, 7.235172], [3.872717, 6.233919, 6.217131], [3.956234, 9.209156, 5.315163], [4.69644, 3.236634, 14.538689], [6.36465, 1.246921, 15.452557], [6.358266, 4.257875, 16.457643], [4.788819, 2.243881, 17.480219], [3.211125, 0.272714, 18.442693], [6.354596, 3.249855, 0.986699], [4.807622, 1.298296, 1.939593], [4.705527, 4.210757, 2.904644], [6.701388, 2.226324, 4.117611], [5.116668, 0.284056, 13.336495], [5.543814, 3.231291, 12.141034], [3.87016, 1.232316, 11.216986], [7.030588, 4.240991, 10.212249], [5.452594, 2.233659, 9.205778], [3.875925, 0.252447, 8.231247], [7.033137, 3.231647, 7.22802], [5.446593, 1.251705, 6.211094], [5.547074, 4.250071, 5.303071], [6.271415, 8.223729, 14.535791], [7.941149, 6.229293, 15.456068], [7.938106, 9.237436, 16.459178], [6.361312, 7.232567, 17.46743], [4.787011, 5.261506, 18.442973], [7.926022, 8.233342, 1.003738], [6.369318, 6.264742, 2.005201], [6.217869, 9.290029, 2.933768], [8.261523, 7.202027, 4.107411], [6.692138, 5.270059, 13.335554], [7.120527, 8.213376, 12.143032], [5.445202, 6.215169, 11.216527], [8.604338, 9.224611, 10.212848], [7.027825, 7.217098, 9.211423], [5.452891, 5.235567, 8.232186], [8.603224, 8.210056, 7.230872], [7.025101, 6.239507, 6.226517], [7.107454, 9.224661, 5.29764], [7.845898, 3.241136, 14.532849], [0.06423, 1.245859, 15.45538], [0.056769, 4.258643, 16.460707], [7.936764, 2.250459, 17.461261], [6.366389, 0.270037, 18.432309], [0.057166, 3.244762, 0.989149], [7.921002, 1.277276, 1.994411], [7.848545, 4.253349, 2.912096], [0.404298, 2.209648, 4.10573], [8.267856, 0.285688, 13.336305], [8.694649, 3.230538, 12.140253], [7.020691, 1.233689, 11.217467], [0.728896, 4.240857, 10.211914], [8.603714, 2.235038, 9.207797], [7.028279, 0.256324, 8.231369], [0.734027, 3.228439, 7.226339], [8.598986, 1.257636, 6.220859], [8.710607, 4.242748, 5.295044], [-0.030661, 8.220664, 14.532037], [1.640052, 6.228371, 15.453267], [1.631746, 9.238639, 16.45868], [0.061869, 7.239607, 17.466154], [7.939154, 5.257001, 18.439099], [1.632894, 8.232059, 1.002511], [0.069212, 6.257947, 1.999715], [-0.046155, 9.250057, 2.919871], [1.96241, 7.200512, 4.115074], [0.389723, 5.269223, 13.336418], [0.818328, 8.21003, 12.14316], [8.596142, 6.214978, 11.216472], [2.302327, 9.223233, 10.214257], [0.725197, 7.215834, 9.209723], [8.604859, 5.23594, 8.230465], [2.299088, 8.206875, 7.236496], [0.725037, 6.237053, 6.223672], [0.806071, 9.221697, 5.308961]]}}, {"cell": "Σ5(310) tilt boundary with one Fe", "site": "interstitial, 9 neighbours at 2.26–2.86 Å and the next at 3.74, +0.7 µB", "energy_from_the_grain_eV": 0.297, "dft_version": "0.2.0", "k_mesh": [4, 3, 2], "energy_eV": -540963.6318694294, "stress_GPa": [[1.8687, -0.0, 0.5883], [-0.0, 1.0826, -0.0], [0.5883, -0.0, -1.5738]], "total_site_moment_bohr_magnetons": 0.55, "start_made_by": "relaxation in the learned potential PET-OMat", "start_angstrom": {"symbols": ["Mo", "Mo", "Mo", "Mo", "Mo", "Mo", "Mo", "Mo", "Mo", "Mo", "Mo", "Mo", "Mo", "Mo", "Mo", "Mo", "Mo", "Mo", "Mo", "Mo", "Mo", "Mo", "Mo", "Mo", "Mo", "Mo", "Mo", "Mo", "Mo", "Mo", "Mo", "Mo", "Mo", "Mo", "Mo", "Mo", "Mo", "Mo", "Mo", "Mo", "Mo", "Mo", "Mo", "Mo", "Mo", "Mo", "Mo", "Mo", "Mo", "Mo", "Mo", "Mo", "Mo", "Mo", "Mo", "Mo", "Mo", "Mo", "Mo", "Mo", "Mo", "Mo", "Mo", "Mo", "Mo", "Mo", "Mo", "Mo", "Mo", "Mo", "Mo", "Mo", "Mo", "Mo", "Mo", "Mo", "Mo", "Mo", "Mo", "Mo", "Mo", "Mo", "Mo", "Mo", "Mo", "Mo", "Mo", "Mo", "Mo", "Mo", "Mo", "Mo", "Mo", "Mo", "Mo", "Mo", "Mo", "Mo", "Mo", "Mo", "Mo", "Mo", "Mo", "Mo", "Mo", "Mo", "Mo", "Mo", "Fe"], "cell": [[9.4533, 0.0, 0.0], [0.0, 9.964653, 0.0], [0.0, 0.0, 18.447028]], "positions": [[1.566227, 3.23827, 14.530834], [3.240755, 1.245016, 15.435036], [3.237343, 4.255307, 16.450235], [1.67556, 2.248394, 17.447896], [0.113784, 0.271974, 18.405474], [3.240412, 3.25529, 0.975947], [1.69748, 1.267199, 1.989939], [1.568261, 4.260472, 2.91254], [3.515903, 2.212902, 4.136085], [1.967198, 0.285937, 13.336223], [2.369964, 3.240536, 12.14248], [0.695288, 1.245452, 11.23738], [3.850448, 4.253357, 10.222462], [2.261166, 2.249568, 9.232161], [0.671934, 0.271974, 8.263897], [3.834171, 3.254014, 7.252338], [2.225569, 1.292059, 6.263234], [2.354626, 4.274987, 5.317711], [3.142172, 8.219097, 14.529692], [4.814888, 6.223558, 15.440777], [4.81581, 9.237645, 16.440784], [3.247322, 7.224311, 17.446834], [1.674519, 5.248155, 18.4262], [4.835645, 8.221002, 0.950229], [3.246847, 6.254792, 2.004914], [3.163259, 9.22602, 2.872664], [5.119509, 7.321992, 4.111171], [3.543216, 5.274103, 13.336337], [3.946114, 8.21682, 12.14318], [2.271025, 6.222448, 11.233102], [5.423207, 9.237645, 10.228586], [3.839755, 7.219045, 9.234334], [2.262658, 5.238555, 8.251409], [5.403372, 8.221002, 7.272113], [3.855166, 6.245855, 6.227166], [3.710892, 9.160311, 5.499916], [4.713668, 3.242082, 14.523577], [6.39279, 1.246367, 15.42586], [6.388568, 4.253357, 16.446907], [4.824075, 2.256449, 17.422806], [3.249982, 0.267526, 18.41264], [6.404846, 3.254014, 0.970004], [4.837819, 1.301367, 1.881911], [4.72156, 4.247106, 2.910878], [6.723115, 2.212902, 4.086258], [5.119509, 0.284311, 13.334685], [5.525351, 3.242082, 12.145794], [3.846227, 1.246367, 11.24351], [7.001674, 4.255307, 10.219134], [5.414943, 2.256449, 9.246565], [3.826513, 0.272872, 8.28581], [6.998605, 3.25529, 7.246394], [5.401197, 1.301367, 6.34043], [5.517459, 4.247106, 5.311465], [6.292904, 8.21682, 14.52619], [7.967992, 6.222448, 15.436268], [7.970313, 9.238643, 16.426488], [6.399264, 7.219045, 17.435037], [4.822403, 5.247601, 18.427379], [8.032254, 8.193544, 0.90208], [6.38385, 6.245855, 1.995175], [6.528127, 9.160311, 2.722426], [8.286223, 7.209181, 4.107976], [6.695801, 5.274103, 13.333033], [7.096846, 8.219097, 12.139679], [5.424129, 6.223558, 11.228592], [8.571015, 9.236031, 10.227984], [6.991696, 7.224311, 9.222536], [5.416615, 5.247601, 8.241992], [8.550126, 8.217409, 7.258333], [6.992169, 6.254792, 6.217427], [7.07576, 9.22602, 5.349679], [7.869054, 3.240536, 14.526891], [0.090428, 1.245452, 15.43199], [0.088147, 4.25442, 16.447603], [7.977852, 2.249568, 17.43721], [6.412506, 0.272872, 18.383561], [0.100501, 3.248762, 0.977512], [8.013448, 1.292059, 1.959108], [7.884392, 4.274987, 2.904632], [0.392859, 2.211695, 4.111171], [8.27182, 0.285937, 13.333147], [8.672791, 3.23827, 12.138536], [6.998262, 1.245016, 11.234333], [0.69757, 4.25442, 10.221767], [8.563459, 2.248394, 9.221475], [6.989036, 0.267526, 8.25673], [0.685215, 3.248762, 7.24483], [8.541536, 1.267199, 6.232402], [8.670757, 4.260472, 5.309803], [-0.005715, 8.217266, 14.531257], [1.668029, 6.221516, 15.436476], [1.668001, 9.236031, 16.441386], [0.105433, 7.220974, 17.443525], [7.97636, 5.238555, 18.417962], [1.68889, 8.217409, 0.964009], [0.098615, 6.243265, 1.990599], [0.042542, 9.236351, 2.891976], [1.952795, 7.209181, 4.114367], [0.392859, 5.269041, 13.334685], [0.791433, 8.217266, 12.138114], [8.570987, 6.221516, 11.232894], [2.268703, 9.238643, 10.242881], [0.680285, 7.220974, 9.225845], [8.5645, 5.248155, 8.243171], [2.206763, 8.193544, 7.320262], [0.687101, 6.243265, 6.231743], [0.743176, 9.236351, 5.330367], [5.119509, 0.2673, 4.111171]]}, "relaxed_by_dft_angstrom": {"symbols": ["Mo", "Mo", "Mo", "Mo", "Mo", "Mo", "Mo", "Mo", "Mo", "Mo", "Mo", "Mo", "Mo", "Mo", "Mo", "Mo", "Mo", "Mo", "Mo", "Mo", "Mo", "Mo", "Mo", "Mo", "Mo", "Mo", "Mo", "Mo", "Mo", "Mo", "Mo", "Mo", "Mo", "Mo", "Mo", "Mo", "Mo", "Mo", "Mo", "Mo", "Mo", "Mo", "Mo", "Mo", "Mo", "Mo", "Mo", "Mo", "Mo", "Mo", "Mo", "Mo", "Mo", "Mo", "Mo", "Mo", "Mo", "Mo", "Mo", "Mo", "Mo", "Mo", "Mo", "Mo", "Mo", "Mo", "Mo", "Mo", "Mo", "Mo", "Mo", "Mo", "Mo", "Mo", "Mo", "Mo", "Mo", "Mo", "Mo", "Mo", "Mo", "Mo", "Mo", "Mo", "Mo", "Mo", "Mo", "Mo", "Mo", "Mo", "Mo", "Mo", "Mo", "Mo", "Mo", "Mo", "Mo", "Mo", "Mo", "Mo", "Mo", "Mo", "Mo", "Mo", "Mo", "Mo", "Mo", "Mo", "Fe"], "cell": [[9.4533, 0.0, 0.0], [0.0, 9.964653, 0.0], [0.0, 0.0, 18.447028]], "positions": [[1.563837, 3.242615, 14.529193], [3.242304, 1.245015, 15.427641], [3.233318, 4.254503, 16.452595], [1.671394, 2.247775, 17.442348], [0.108943, 0.271082, 18.399107], [3.236927, 3.254778, 0.9766], [1.691167, 1.268744, 1.97808], [1.573362, 4.25146, 2.917764], [3.523364, 2.211206, 4.135894], [1.967187, 0.287368, 13.336084], [2.372697, 3.243798, 12.146986], [0.694476, 1.249139, 11.238535], [3.853383, 4.253589, 10.223686], [2.265241, 2.247712, 9.237038], [0.676775, 0.271082, 8.270264], [3.839384, 3.250382, 7.251836], [2.229032, 1.294316, 6.272203], [2.357216, 4.273742, 5.322406], [3.139311, 8.21713, 14.530056], [4.816729, 6.221495, 15.442548], [4.810638, 9.236185, 16.433408], [3.243665, 7.222155, 17.4487], [1.670946, 5.242177, 18.428093], [4.82792, 8.219276, 0.953475], [3.248573, 6.25686, 2.011514], [3.146256, 9.245794, 2.881493], [5.119509, 7.342971, 4.111171], [3.544442, 5.278297, 13.335896], [3.948869, 8.213109, 12.145205], [2.270235, 6.221835, 11.232695], [5.428379, 9.236185, 10.235962], [3.844972, 7.216201, 9.229827], [2.266292, 5.237669, 8.253724], [5.411098, 8.219276, 7.268867], [3.858965, 6.239546, 6.21579], [3.687312, 9.167195, 5.520595], [4.711205, 3.24749, 14.521166], [6.393942, 1.247118, 15.420151], [6.385634, 4.253589, 16.445684], [4.821359, 2.251682, 17.418789], [3.247592, 0.267062, 18.403603], [6.399634, 3.250382, 0.970507], [4.826022, 1.299945, 1.874407], [4.721618, 4.245621, 2.912428], [6.715654, 2.211206, 4.086448], [5.119509, 0.281526, 13.334685], [5.527812, 3.24749, 12.148205], [3.845076, 1.247118, 11.249219], [7.0057, 4.254503, 10.216775], [5.417658, 2.251682, 9.250581], [3.834312, 0.268203, 8.295145], [7.002091, 3.254778, 7.245742], [5.412996, 1.299945, 6.347935], [5.5174, 4.245621, 5.309914], [6.290148, 8.213109, 14.524165], [7.968782, 6.221835, 15.436675], [7.966539, 9.237341, 16.417232], [6.394045, 7.216201, 17.439543], [4.820122, 5.248891, 18.430221], [8.020852, 8.193411, 0.898184], [6.380053, 6.239546, 2.006553], [6.551706, 9.167195, 2.701747], [8.289739, 7.21217, 4.110602], [6.694575, 5.278297, 13.333474], [7.099706, 8.21713, 12.139315], [5.422289, 6.221495, 11.226822], [8.577191, 9.235039, 10.232582], [6.995353, 7.222155, 9.22067], [5.418896, 5.248891, 8.23915], [8.55344, 8.216344, 7.25669], [6.990445, 6.25686, 6.210828], [7.092762, 9.245794, 5.340849], [7.866321, 3.243798, 14.522384], [0.091241, 1.249139, 15.430835], [0.083946, 4.254459, 16.447958], [7.973777, 2.247712, 17.432332], [6.404705, 0.268203, 18.374225], [0.095196, 3.249687, 0.978817], [8.009985, 1.294316, 1.950139], [7.881801, 4.273742, 2.899936], [0.392859, 2.211322, 4.111171], [8.27183, 0.287368, 13.333286], [8.67518, 3.242615, 12.140177], [6.996713, 1.245015, 11.241729], [0.701772, 4.254459, 10.221412], [8.567623, 2.247775, 9.227023], [6.991426, 0.267062, 8.265767], [0.690522, 3.249687, 7.243525], [8.54785, 1.268744, 6.244262], [8.665655, 4.25146, 5.304578], [-0.007885, 8.219906, 14.530737], [1.669964, 6.220343, 15.437989], [1.661827, 9.235039, 16.436788], [0.103371, 7.221985, 17.444042], [7.972725, 5.237669, 18.415646], [1.685577, 8.216344, 0.965652], [0.099492, 6.246304, 1.99167], [0.042106, 9.241166, 2.894754], [1.949279, 7.21217, 4.111741], [0.392859, 5.271956, 13.334685], [0.793603, 8.219906, 12.138633], [8.569054, 6.220343, 11.231381], [2.272478, 9.237341, 10.252138], [0.682347, 7.221985, 9.225328], [8.568071, 5.242177, 8.241277], [2.218165, 8.193411, 7.324158], [0.686226, 6.246304, 6.230672], [0.743612, 9.241166, 5.327588], [5.119509, 0.236306, 4.111171]]}}, {"cell": "clean Σ5(210) tilt boundary", "k_mesh": [4, 5, 2], "energy_eV": -417259.3642981963, "stress_GPa": [[2.1112, -0.0, -0.0], [-0.0, 2.8849, 0.6803], [-0.0, 0.6803, 0.0646]], "total_site_moment_bohr_magnetons": 0.0, "start_made_by": "relaxation in the learned potential PET-OMat", "start_angstrom": {"symbols": ["Mo", "Mo", "Mo", "Mo", "Mo", "Mo", "Mo", "Mo", "Mo", "Mo", "Mo", "Mo", "Mo", "Mo", "Mo", "Mo", "Mo", "Mo", "Mo", "Mo", "Mo", "Mo", "Mo", "Mo", "Mo", "Mo", "Mo", "Mo", "Mo", "Mo", "Mo", "Mo", "Mo", "Mo", "Mo", "Mo", "Mo", "Mo", "Mo", "Mo", "Mo", "Mo", "Mo", "Mo", "Mo", "Mo", "Mo", "Mo", "Mo", "Mo", "Mo", "Mo", "Mo", "Mo", "Mo", "Mo", "Mo", "Mo", "Mo", "Mo", "Mo", "Mo", "Mo", "Mo", "Mo", "Mo", "Mo", "Mo", "Mo", "Mo", "Mo", "Mo", "Mo", "Mo", "Mo", "Mo", "Mo", "Mo", "Mo", "Mo", "Mo", "Mo", "Mo", "Mo"], "cell": [[9.4533, 0.0, 0.0], [0.0, 7.046074, -0.0], [0.0, -3.053299, 20.233088]], "positions": [[2.997783, 3.640136, 15.778866], [1.420515, 1.489416, 16.31053], [2.972782, -0.55738, 17.06934], [1.408091, 4.330616, 17.81642], [2.986838, 2.212335, 18.487894], [1.411616, 0.116367, 19.184777], [2.984653, -1.9943, 19.892651], [1.409103, 5.977842, 0.371061], [2.987166, 3.867176, 1.078935], [1.411288, 1.771207, 1.775817], [2.983641, -0.347074, 2.447291], [1.397232, 4.540922, 3.194372], [2.996065, 2.494126, 3.953182], [1.422233, 0.343406, 4.484846], [1.345103, -1.209489, 15.034734], [1.476311, 3.193314, 13.77445], [9.368434, 0.974636, 13.608447], [1.586668, -1.137845, 12.573951], [9.403434, 3.758377, 11.776877], [1.529087, 1.619054, 11.233586], [9.423526, -0.430827, 10.546249], [1.545776, 4.414369, 9.717463], [9.406837, 2.364488, 9.030125], [1.525684, 0.225165, 8.486834], [0.011118, 5.121387, 7.689761], [1.490684, 3.008906, 6.655264], [9.354061, 0.790228, 6.489261], [2.920653, 5.193031, 5.228978], [6.148883, 3.640136, 15.778866], [4.571615, 1.489416, 16.31053], [6.123882, -0.55738, 17.06934], [4.559191, 4.330616, 17.81642], [6.137938, 2.212335, 18.487894], [4.562716, 0.116367, 19.184777], [6.135753, -1.9943, 19.892651], [4.560203, 5.977842, 0.371061], [6.138266, 3.867176, 1.078935], [4.562388, 1.771207, 1.775817], [6.134741, -0.347074, 2.447291], [4.548332, 4.540922, 3.194372], [6.147165, 2.494126, 3.953182], [4.573333, 0.343406, 4.484846], [4.496203, -1.209489, 15.034734], [4.627411, 3.193314, 13.77445], [3.066234, 0.974636, 13.608447], [4.737768, -1.137845, 12.573951], [3.101234, 3.758377, 11.776877], [4.680187, 1.619054, 11.233586], [3.121326, -0.430827, 10.546249], [4.696876, 4.414369, 9.717463], [3.104637, 2.364488, 9.030125], [4.676784, 0.225165, 8.486834], [3.162218, 5.121387, 7.689761], [4.641784, 3.008906, 6.655264], [3.051861, 0.790228, 6.489261], [6.071753, 5.193031, 5.228978], [9.299983, 3.640136, 15.778866], [7.722715, 1.489416, 16.31053], [9.274982, -0.55738, 17.06934], [7.710291, 4.330616, 17.81642], [9.289038, 2.212335, 18.487894], [7.713816, 0.116367, 19.184777], [9.286853, -1.9943, 19.892651], [7.711303, 5.977842, 0.371061], [9.289366, 3.867176, 1.078935], [7.713488, 1.771207, 1.775817], [9.285841, -0.347074, 2.447291], [7.699432, 4.540922, 3.194372], [9.298265, 2.494126, 3.953182], [7.724433, 0.343406, 4.484846], [7.647303, -1.209489, 15.034734], [7.778511, 3.193314, 13.77445], [6.217334, 0.974636, 13.608447], [7.888868, -1.137845, 12.573951], [6.252334, 3.758377, 11.776877], [7.831287, 1.619054, 11.233586], [6.272426, -0.430827, 10.546249], [7.847976, 4.414369, 9.717463], [6.255737, 2.364488, 9.030125], [7.827884, 0.225165, 8.486834], [6.313318, 5.121387, 7.689761], [7.792884, 3.008906, 6.655264], [6.202961, 0.790228, 6.489261], [9.222853, 5.193031, 5.228978]]}, "relaxed_by_dft_angstrom": {"symbols": ["Mo", "Mo", "Mo", "Mo", "Mo", "Mo", "Mo", "Mo", "Mo", "Mo", "Mo", "Mo", "Mo", "Mo", "Mo", "Mo", "Mo", "Mo", "Mo", "Mo", "Mo", "Mo", "Mo", "Mo", "Mo", "Mo", "Mo", "Mo", "Mo", "Mo", "Mo", "Mo", "Mo", "Mo", "Mo", "Mo", "Mo", "Mo", "Mo", "Mo", "Mo", "Mo", "Mo", "Mo", "Mo", "Mo", "Mo", "Mo", "Mo", "Mo", "Mo", "Mo", "Mo", "Mo", "Mo", "Mo", "Mo", "Mo", "Mo", "Mo", "Mo", "Mo", "Mo", "Mo", "Mo", "Mo", "Mo", "Mo", "Mo", "Mo", "Mo", "Mo", "Mo", "Mo", "Mo", "Mo", "Mo", "Mo", "Mo", "Mo", "Mo", "Mo", "Mo", "Mo"], "cell": [[9.4533, 0.0, 0.0], [0.0, 7.046074, 0.0], [0.0, -3.053299, 20.233088]], "positions": [[2.954539, 3.603822, 15.80185], [1.395892, 1.450351, 16.31299], [2.915157, -0.58458, 17.067866], [1.364966, 4.325785, 17.814678], [2.950247, 2.198098, 18.488725], [1.375812, 0.106427, 19.184645], [2.944017, -1.994581, 19.902513], [1.368467, 5.978123, 0.361198], [2.951362, 3.877115, 1.079066], [1.374697, 1.785444, 1.774987], [2.940516, -0.342243, 2.449033], [1.339607, 4.568123, 3.195846], [2.971442, 2.533191, 3.950722], [1.378989, 0.37972, 4.461862], [1.226199, -1.214053, 15.004457], [1.498674, 3.257589, 13.785637], [9.393061, 1.011698, 13.588055], [1.709827, -1.13447, 12.574357], [9.481789, 3.753177, 11.771745], [1.596245, 1.622353, 11.228971], [9.508416, -0.436899, 10.548384], [1.630666, 4.420441, 9.715327], [9.473995, 2.361189, 9.034741], [1.604039, 0.230365, 8.491966], [0.134277, 5.118012, 7.689355], [1.515311, 2.971844, 6.675657], [9.376424, 0.725953, 6.478075], [2.801749, 5.197595, 5.259254], [6.105639, 3.603822, 15.80185], [4.546992, 1.450351, 16.31299], [6.066257, -0.58458, 17.067866], [4.516066, 4.325785, 17.814678], [6.101347, 2.198098, 18.488725], [4.526912, 0.106427, 19.184645], [6.095117, -1.994581, 19.902513], [4.519567, 5.978123, 0.361198], [6.102462, 3.877115, 1.079066], [4.525797, 1.785444, 1.774987], [6.091616, -0.342243, 2.449033], [4.490707, 4.568123, 3.195846], [6.122542, 2.533191, 3.950722], [4.530089, 0.37972, 4.461862], [4.377299, -1.214053, 15.004457], [4.649774, 3.257589, 13.785637], [3.090861, 1.011698, 13.588055], [4.860927, -1.13447, 12.574357], [3.179589, 3.753177, 11.771745], [4.747345, 1.622353, 11.228971], [3.206216, -0.436899, 10.548384], [4.781766, 4.420441, 9.715327], [3.171795, 2.361189, 9.034741], [4.755139, 0.230365, 8.491966], [3.285377, 5.118012, 7.689355], [4.666411, 2.971844, 6.675657], [3.074224, 0.725953, 6.478075], [5.952849, 5.197595, 5.259254], [9.256739, 3.603822, 15.80185], [7.698092, 1.450351, 16.31299], [9.217357, -0.58458, 17.067866], [7.667166, 4.325785, 17.814678], [9.252447, 2.198098, 18.488725], [7.678012, 0.106427, 19.184645], [9.246217, -1.994581, 19.902513], [7.670667, 5.978123, 0.361198], [9.253562, 3.877115, 1.079066], [7.676897, 1.785444, 1.774987], [9.242716, -0.342243, 2.449033], [7.641807, 4.568123, 3.195846], [9.273642, 2.533191, 3.950722], [7.681189, 0.37972, 4.461862], [7.528399, -1.214053, 15.004457], [7.800874, 3.257589, 13.785637], [6.241961, 1.011698, 13.588055], [8.012027, -1.13447, 12.574357], [6.330689, 3.753177, 11.771745], [7.898445, 1.622353, 11.228971], [6.357316, -0.436899, 10.548384], [7.932866, 4.420441, 9.715327], [6.322895, 2.361189, 9.034741], [7.906239, 0.230365, 8.491966], [6.436477, 5.118012, 7.689355], [7.817511, 2.971844, 6.675657], [6.225324, 0.725953, 6.478075], [9.103949, 5.197595, 5.259254]]}}, {"cell": "Σ5(210) tilt boundary with one Fe", "site": "in place of one Mo, 0.2 Å from site 1, 12 neighbours at 2.46–3.19 Å and the next at 4.17, +2.3 µB", "energy_from_the_grain_eV": -0.811, "dft_version": "0.2.0", "k_mesh": [4, 5, 2], "energy_eV": -416777.83781197004, "stress_GPa": [[2.7463, 0.0653, -0.246], [0.0653, 3.4712, 0.2902], [-0.246, 0.2902, 1.4838]], "total_site_moment_bohr_magnetons": 1.86, "start_made_by": "relaxation in the learned potential PET-OMat", "start_angstrom": {"symbols": ["Mo", "Mo", "Mo", "Mo", "Mo", "Mo", "Mo", "Mo", "Mo", "Mo", "Mo", "Mo", "Mo", "Mo", "Mo", "Mo", "Mo", "Mo", "Mo", "Mo", "Mo", "Mo", "Mo", "Mo", "Mo", "Mo", "Fe", "Mo", "Mo", "Mo", "Mo", "Mo", "Mo", "Mo", "Mo", "Mo", "Mo", "Mo", "Mo", "Mo", "Mo", "Mo", "Mo", "Mo", "Mo", "Mo", "Mo", "Mo", "Mo", "Mo", "Mo", "Mo", "Mo", "Mo", "Mo", "Mo", "Mo", "Mo", "Mo", "Mo", "Mo", "Mo", "Mo", "Mo", "Mo", "Mo", "Mo", "Mo", "Mo", "Mo", "Mo", "Mo", "Mo", "Mo", "Mo", "Mo", "Mo", "Mo", "Mo", "Mo", "Mo", "Mo", "Mo", "Mo"], "cell": [[9.4533, 0.0, 0.0], [0.0, 7.046074, 0.0], [0.0, -3.053299, 20.233088]], "positions": [[2.945013, 3.575866, 15.819376], [1.384647, 1.420023, 16.321945], [2.887623, -0.621614, 17.089164], [1.342206, 4.293346, 17.835402], [2.926193, 2.162193, 18.507032], [1.350065, 0.07018, 19.210794], [2.914473, -2.03298, 19.929836], [1.336486, 5.939863, 0.394865], [2.917957, 3.840043, 1.102337], [1.340453, 1.739699, 1.822892], [2.900178, -0.381498, 2.481103], [1.293513, 4.534532, 3.243415], [2.924241, 2.487957, 3.965395], [1.31596, 0.343314, 4.575294], [1.177666, -1.214867, 14.996426], [1.521421, 3.279751, 13.78416], [9.426436, 1.034288, 13.550329], [1.771399, -1.101121, 12.570096], [9.530479, 3.782118, 11.753074], [1.643819, 1.657671, 11.201097], [9.565161, -0.387904, 10.513453], [1.691862, 4.464336, 9.701186], [9.51968, 2.406129, 8.952597], [1.633798, 0.294993, 8.445712], [0.240833, 5.20719, 7.702871], [1.497955, 3.012959, 6.641921], [9.382696, 0.848693, 6.480254], [2.733066, 5.191232, 5.283766], [6.099138, 3.576642, 15.819405], [4.536454, 1.420408, 16.319108], [6.041093, -0.621301, 17.086196], [4.494554, 4.293577, 17.832202], [6.079384, 2.161166, 18.50514], [4.50285, 0.072396, 19.204584], [6.067743, -2.03436, 19.924502], [4.487371, 5.939447, 0.388171], [6.071708, 3.839429, 1.100343], [4.491783, 1.743946, 1.796313], [6.055962, -0.382953, 2.474274], [4.447993, 4.526698, 3.22163], [6.095893, 2.491412, 3.954697], [4.500492, 0.339826, 4.488664], [4.327057, -1.214041, 14.996663], [4.676372, 3.280036, 13.787948], [3.122661, 1.035595, 13.577076], [4.934064, -1.104683, 12.57212], [3.227661, 3.786821, 11.772476], [4.800065, 1.65334, 11.224239], [3.266264, -0.402519, 10.54365], [4.849994, 4.455415, 9.715519], [3.215159, 2.401877, 9.031589], [4.805022, 0.268482, 8.489808], [3.374044, 5.177696, 7.706522], [4.67704, 3.034302, 6.710603], [3.089251, 0.800815, 6.486698], [5.879546, 5.201084, 5.284628], [9.248493, 3.575574, 15.820855], [7.68809, 1.419939, 16.322339], [9.190399, -0.622202, 17.088731], [7.646625, 4.293941, 17.834646], [9.229423, 2.159939, 18.511111], [7.654741, 0.069804, 19.209577], [9.219151, -2.034928, 19.93217], [7.642482, 5.939575, 0.392368], [9.221742, 3.838166, 1.118899], [7.645699, 1.740784, 1.813417], [9.209468, -0.368334, 2.505653], [7.603411, 4.53001, 3.247071], [9.245536, 2.487416, 4.016556], [7.671221, 0.346596, 4.533837], [7.47993, -1.215847, 14.991146], [7.830461, 3.275851, 13.782129], [6.278681, 1.034904, 13.567197], [8.082299, -1.103544, 12.561262], [6.382492, 3.782692, 11.766645], [7.955155, 1.656996, 11.187132], [6.422481, -0.401536, 10.533215], [8.003615, 4.467223, 9.696018], [6.390762, 2.398118, 9.014541], [7.988318, 0.286706, 8.401467], [6.537564, 5.174031, 7.69737], [7.827533, 3.028684, 6.342192], [6.225596, 0.803265, 6.480692], [9.027945, 5.223672, 5.299014]]}, "relaxed_by_dft_angstrom": {"symbols": ["Mo", "Mo", "Mo", "Mo", "Mo", "Mo", "Mo", "Mo", "Mo", "Mo", "Mo", "Mo", "Mo", "Mo", "Mo", "Mo", "Mo", "Mo", "Mo", "Mo", "Mo", "Mo", "Mo", "Mo", "Mo", "Mo", "Fe", "Mo", "Mo", "Mo", "Mo", "Mo", "Mo", "Mo", "Mo", "Mo", "Mo", "Mo", "Mo", "Mo", "Mo", "Mo", "Mo", "Mo", "Mo", "Mo", "Mo", "Mo", "Mo", "Mo", "Mo", "Mo", "Mo", "Mo", "Mo", "Mo", "Mo", "Mo", "Mo", "Mo", "Mo", "Mo", "Mo", "Mo", "Mo", "Mo", "Mo", "Mo", "Mo", "Mo", "Mo", "Mo", "Mo", "Mo", "Mo", "Mo", "Mo", "Mo", "Mo", "Mo", "Mo", "Mo", "Mo", "Mo"], "cell": [[9.4533, 0.0, 0.0], [0.0, 7.046074, 0.0], [0.0, -3.053299, 20.233088]], "positions": [[2.953367, 3.562004, 15.826155], [1.388948, 1.406216, 16.317701], [2.891606, -0.629807, 17.08842], [1.346485, 4.281118, 17.838482], [2.928942, 2.149875, 18.510471], [1.352421, 0.058008, 19.207209], [2.914965, -2.046622, 19.926212], [1.340699, 5.924985, 0.397241], [2.918375, 3.824209, 1.101258], [1.341691, 1.719437, 1.81559], [2.905941, -0.394097, 2.482504], [1.31136, 4.505749, 3.246817], [2.923449, 2.461106, 3.952424], [1.340005, 0.311467, 4.573116], [1.192701, -1.236913, 14.995662], [1.533463, 3.269635, 13.788115], [9.418571, 1.039018, 13.540339], [1.730606, -1.081272, 12.561749], [9.524049, 3.811593, 11.760129], [1.641449, 1.681035, 11.204992], [9.548112, -0.365635, 10.514025], [1.683699, 4.479508, 9.703801], [9.51491, 2.431611, 8.962935], [1.634057, 0.312526, 8.451396], [0.210602, 5.237341, 7.695298], [1.503095, 3.040853, 6.61195], [9.387755, 0.933864, 6.493281], [2.778485, 5.183596, 5.276145], [6.108507, 3.562802, 15.82735], [4.540647, 1.407617, 16.319514], [6.04587, -0.629985, 17.085355], [4.498957, 4.282538, 17.836642], [6.080737, 2.148663, 18.509897], [4.504167, 0.059798, 19.202278], [6.067915, -2.048035, 19.924359], [4.491629, 5.923001, 0.389063], [6.071503, 3.823907, 1.10158], [4.493668, 1.726879, 1.793148], [6.065242, -0.39506, 2.482487], [4.467438, 4.502788, 3.226334], [6.093648, 2.462778, 3.951432], [4.503765, 0.310818, 4.491423], [4.349914, -1.240958, 14.998302], [4.690415, 3.26795, 13.792482], [3.116442, 1.032445, 13.561618], [4.894342, -1.085722, 12.572629], [3.222076, 3.819295, 11.784467], [4.796437, 1.679332, 11.226622], [3.247155, -0.376039, 10.540734], [4.837699, 4.476232, 9.719789], [3.209924, 2.43547, 9.036751], [4.792137, 0.29501, 8.501281], [3.351762, 5.206494, 7.707471], [4.680051, 3.084162, 6.699338], [3.092604, 0.844251, 6.491257], [5.918173, 5.186468, 5.273611], [9.256621, 3.563087, 15.826861], [7.69383, 1.406293, 16.322046], [9.194972, -0.630621, 17.087835], [7.651289, 4.281717, 17.839915], [9.23082, 2.14744, 18.51597], [7.656204, 0.05695, 19.209804], [9.22018, -2.047013, 19.928286], [7.646612, 5.92421, 0.397824], [9.222144, 3.820952, 1.121632], [7.645167, 1.720892, 1.810153], [9.217468, -0.383845, 2.503903], [7.62179, 4.502137, 3.247218], [9.241744, 2.447629, 4.010191], [7.669795, 0.312541, 4.544389], [7.500654, -1.23889, 14.993009], [7.842855, 3.264288, 13.788149], [6.272786, 1.034216, 13.551211], [8.040628, -1.08617, 12.551479], [6.377393, 3.814508, 11.777707], [7.949365, 1.681714, 11.190641], [6.405433, -0.375105, 10.528733], [7.989645, 4.483706, 9.690935], [6.376689, 2.427411, 9.019288], [7.963638, 0.312209, 8.413288], [6.508195, 5.205236, 7.689744], [7.811624, 3.041563, 6.332739], [6.200536, 0.830299, 6.491228], [9.080503, 5.223776, 5.282998]]}}, {"cell": "Σ5(210) tilt boundary with one Fe", "site": "in place of one Mo, 0.2 Å from site 4, 12 neighbours at 2.44–3.23 Å and the next at 3.80, +2.6 µB", "energy_from_the_grain_eV": -0.419, "dft_version": "0.2.0", "k_mesh": [4, 5, 2], "energy_eV": -416777.4678685154, "stress_GPa": [[2.612, -0.0143, 0.2023], [-0.0143, 3.3919, 0.31], [0.2023, 0.31, 0.6441]], "total_site_moment_bohr_magnetons": 2.14, "start_made_by": "relaxation in the learned potential PET-OMat", "start_angstrom": {"symbols": ["Mo", "Mo", "Mo", "Mo", "Mo", "Mo", "Mo", "Mo", "Mo", "Mo", "Mo", "Mo", "Mo", "Mo", "Mo", "Mo", "Mo", "Mo", "Mo", "Mo", "Mo", "Mo", "Mo", "Mo", "Fe", "Mo", "Mo", "Mo", "Mo", "Mo", "Mo", "Mo", "Mo", "Mo", "Mo", "Mo", "Mo", "Mo", "Mo", "Mo", "Mo", "Mo", "Mo", "Mo", "Mo", "Mo", "Mo", "Mo", "Mo", "Mo", "Mo", "Mo", "Mo", "Mo", "Mo", "Mo", "Mo", "Mo", "Mo", "Mo", "Mo", "Mo", "Mo", "Mo", "Mo", "Mo", "Mo", "Mo", "Mo", "Mo", "Mo", "Mo", "Mo", "Mo", "Mo", "Mo", "Mo", "Mo", "Mo", "Mo", "Mo", "Mo", "Mo", "Mo"], "cell": [[9.4533, 0.0, 0.0], [0.0, 7.046074, 0.0], [0.0, -3.053299, 20.233088]], "positions": [[2.988851, 3.577326, 15.813875], [1.432796, 1.424303, 16.3185], [2.974776, -0.618097, 17.086815], [1.413741, 4.2913, 17.832606], [2.99521, 2.163188, 18.50328], [1.419784, 0.071224, 19.205405], [2.991875, -2.031336, 19.92041], [1.414638, 5.935961, 0.389904], [2.991957, 3.841551, 1.098384], [1.419125, 1.744312, 1.801267], [2.986233, -0.376904, 2.46633], [1.388015, 4.528786, 3.263565], [3.004678, 2.493858, 3.951945], [1.411298, 0.320356, 4.50371], [1.335717, -1.218487, 15.013195], [1.478632, 3.286986, 13.781991], [9.36039, 1.036047, 13.541389], [1.580706, -1.096856, 12.566507], [9.414082, 3.79234, 11.758699], [1.521106, 1.668798, 11.202688], [9.420615, -0.39159, 10.537788], [1.527641, 4.460882, 9.694712], [9.402858, 2.441161, 8.978663], [1.524007, 0.261798, 8.482984], [0.005618, 5.229439, 7.865014], [1.47084, 3.036822, 6.360275], [9.358093, 0.754242, 6.496491], [2.960029, 5.202196, 5.249028], [6.142744, 3.577326, 15.813875], [4.584474, 1.424975, 16.313665], [6.128057, -0.618097, 17.086815], [4.565926, 4.292189, 17.827283], [6.149743, 2.163188, 18.50328], [4.573268, 0.072699, 19.194888], [6.144962, -2.031336, 19.92041], [4.568419, 5.9401, 0.375468], [6.154578, 3.841551, 1.098384], [4.572477, 1.744876, 1.783853], [6.145619, -0.376904, 2.46633], [4.551417, 4.532856, 3.192188], [6.164269, 2.493858, 3.951945], [4.565798, 0.357698, 4.485053], [4.490074, -1.220929, 15.014406], [4.631443, 3.285141, 13.782524], [3.057323, 1.036136, 13.565936], [4.732268, -1.095344, 12.569448], [3.114133, 3.791875, 11.773177], [4.676208, 1.661427, 11.216534], [3.115311, -0.396481, 10.536096], [4.693965, 4.461477, 9.7049], [3.100684, 2.415304, 9.024029], [4.687432, 0.251294, 8.481001], [3.096309, 5.170742, 7.699373], [4.63374, 3.049921, 6.759557], [3.052146, 0.789945, 6.489461], [6.020118, 5.202196, 5.249028], [9.292448, 3.575686, 15.814967], [7.736152, 1.424303, 16.3185], [9.278067, -0.621205, 17.092604], [7.71811, 4.2913, 17.832606], [9.299127, 2.160673, 18.506003], [7.726751, 0.071224, 19.205405], [9.295069, -2.038842, 19.931472], [7.722199, 5.935961, 0.389904], [9.299918, 3.839425, 1.115117], [7.725828, 1.744312, 1.801267], [9.292576, -0.394701, 2.510476], [7.714818, 4.528786, 3.263565], [9.311124, 2.505169, 3.977314], [7.720297, 0.320356, 4.50371], [7.64443, -1.218487, 15.013195], [7.784253, 3.286986, 13.781991], [6.210157, 1.036136, 13.565936], [7.883829, -1.096856, 12.566507], [6.26073, 3.791875, 11.773177], [7.831309, 1.668798, 11.202688], [6.272618, -0.396481, 10.536096], [7.860288, 4.460882, 9.694712], [6.251731, 2.415304, 9.024029], [7.850856, 0.261798, 8.482984], [6.368226, 5.170742, 7.699373], [7.79664, 3.036822, 6.360275], [6.21074, 0.789945, 6.489461], [9.216724, 5.177253, 5.54006]]}, "relaxed_by_dft_angstrom": {"symbols": ["Mo", "Mo", "Mo", "Mo", "Mo", "Mo", "Mo", "Mo", "Mo", "Mo", "Mo", "Mo", "Mo", "Mo", "Mo", "Mo", "Mo", "Mo", "Mo", "Mo", "Mo", "Mo", "Mo", "Mo", "Fe", "Mo", "Mo", "Mo", "Mo", "Mo", "Mo", "Mo", "Mo", "Mo", "Mo", "Mo", "Mo", "Mo", "Mo", "Mo", "Mo", "Mo", "Mo", "Mo", "Mo", "Mo", "Mo", "Mo", "Mo", "Mo", "Mo", "Mo", "Mo", "Mo", "Mo", "Mo", "Mo", "Mo", "Mo", "Mo", "Mo", "Mo", "Mo", "Mo", "Mo", "Mo", "Mo", "Mo", "Mo", "Mo", "Mo", "Mo", "Mo", "Mo", "Mo", "Mo", "Mo", "Mo", "Mo", "Mo", "Mo", "Mo", "Mo", "Mo"], "cell": [[9.4533, 0.0, 0.0], [0.0, 7.046074, 0.0], [0.0, -3.053299, 20.233088]], "positions": [[2.958358, 3.556354, 15.825454], [1.401073, 1.401233, 16.316996], [2.906299, -0.63981, 17.089774], [1.36364, 4.273267, 17.836773], [2.949586, 2.140154, 18.504129], [1.376231, 0.049369, 19.200378], [2.944537, -2.054493, 19.917673], [1.369477, 5.914712, 0.385157], [2.947528, 3.816484, 1.096754], [1.371919, 1.715694, 1.792314], [2.947998, -0.397355, 2.465872], [1.353989, 4.503781, 3.238666], [2.960045, 2.453692, 3.941352], [1.386972, 0.293787, 4.509858], [1.204929, -1.235989, 15.002451], [1.51926, 3.277157, 13.79197], [9.400264, 1.042756, 13.528483], [1.694388, -1.07054, 12.569551], [9.489309, 3.832305, 11.780304], [1.601324, 1.695669, 11.206654], [9.512105, -0.370459, 10.525792], [1.631385, 4.485895, 9.70851], [9.481759, 2.480012, 9.003575], [1.59036, 0.280905, 8.478662], [0.0533, 5.227737, 7.795999], [1.474372, 3.088151, 6.278936], [9.388961, 0.822253, 6.50676], [2.877972, 5.187669, 5.24782], [6.111771, 3.561552, 15.824622], [4.551039, 1.40255, 16.310183], [6.058692, -0.638635, 17.089228], [4.514743, 4.27286, 17.833595], [6.102807, 2.141062, 18.503455], [4.529713, 0.05158, 19.193725], [6.09356, -2.05704, 19.920872], [4.523341, 5.913193, 0.382109], [6.103209, 3.81495, 1.096484], [4.52809, 1.720276, 1.787614], [6.102772, -0.403738, 2.476648], [4.515541, 4.503651, 3.218081], [6.120251, 2.448909, 3.94702], [4.534249, 0.313335, 4.503433], [4.355974, -1.23295, 15.008777], [4.667309, 3.28137, 13.799019], [3.094934, 1.04628, 13.567784], [4.854636, -1.068964, 12.583141], [3.187559, 3.831109, 11.786801], [4.756259, 1.694073, 11.231298], [3.206423, -0.35798, 10.552255], [4.784483, 4.496564, 9.73395], [3.172158, 2.455019, 9.030029], [4.757926, 0.297559, 8.502286], [3.284145, 5.224847, 7.724042], [4.655458, 3.092146, 6.778698], [3.067969, 0.868015, 6.503231], [5.984169, 5.182808, 5.269836], [9.263807, 3.555332, 15.828056], [7.701541, 1.40354, 16.316945], [9.211266, -0.638032, 17.091057], [7.666854, 4.27381, 17.837323], [9.251737, 2.139064, 18.508459], [7.679763, 0.050379, 19.203225], [9.24501, -2.058962, 19.91964], [7.673639, 5.913358, 0.389811], [9.251291, 3.813829, 1.106719], [7.677549, 1.714593, 1.796398], [9.249362, -0.406036, 2.488244], [7.675734, 4.498266, 3.250204], [9.272236, 2.455997, 3.953459], [7.695494, 0.282646, 4.513397], [7.517014, -1.230734, 15.004581], [7.823107, 3.286903, 13.798366], [6.248043, 1.051722, 13.578841], [7.999793, -1.072154, 12.567963], [6.339836, 3.829278, 11.789533], [7.914763, 1.701149, 11.221077], [6.357664, -0.356892, 10.553108], [7.939442, 4.490406, 9.730007], [6.32479, 2.45107, 9.032174], [7.911484, 0.304433, 8.500947], [6.449474, 5.215124, 7.719263], [7.768499, 3.068029, 6.275126], [6.215955, 0.816981, 6.498376], [9.17956, 5.196564, 5.380593]]}}, {"cell": "Σ5(210) tilt boundary with one Fe", "site": "in place of one Mo, 0.2 Å from site 3, 12 neighbours at 2.45–3.25 Å and the next at 3.80, +2.6 µB", "energy_from_the_grain_eV": -0.382, "dft_version": "0.2.0", "k_mesh": [4, 5, 2], "energy_eV": -416777.42401541676, "stress_GPa": [[2.527, 0.072, 0.1279], [0.072, 3.5036, 0.3606], [0.1279, 0.3606, 0.9672]], "total_site_moment_bohr_magnetons": 2.28, "start_made_by": "relaxation in the learned potential PET-OMat", "start_angstrom": {"symbols": ["Mo", "Mo", "Mo", "Mo", "Mo", "Mo", "Mo", "Mo", "Mo", "Mo", "Mo", "Mo", "Mo", "Mo", "Mo", "Mo", "Mo", "Mo", "Mo", "Mo", "Mo", "Mo", "Mo", "Mo", "Mo", "Mo", "Mo", "Mo", "Mo", "Mo", "Mo", "Mo", "Mo", "Mo", "Mo", "Mo", "Mo", "Mo", "Mo", "Mo", "Mo", "Mo", "Mo", "Mo", "Mo", "Mo", "Mo", "Mo", "Mo", "Mo", "Mo", "Mo", "Mo", "Mo", "Mo", "Fe", "Mo", "Mo", "Mo", "Mo", "Mo", "Mo", "Mo", "Mo", "Mo", "Mo", "Mo", "Mo", "Mo", "Mo", "Mo", "Mo", "Mo", "Mo", "Mo", "Mo", "Mo", "Mo", "Mo", "Mo", "Mo", "Mo", "Mo", "Mo"], "cell": [[9.4533, 0.0, 0.0], [0.0, 7.046074, 0.0], [0.0, -3.053299, 20.233088]], "positions": [[2.990955, 3.579243, 15.817364], [1.433373, 1.429216, 16.324234], [2.977122, -0.614862, 17.094429], [1.414825, 4.295685, 17.838675], [2.99713, 2.167767, 18.507782], [1.422167, 0.076698, 19.212], [2.993671, -2.028945, 19.92899], [1.417318, 5.941719, 0.39756], [2.992788, 3.844575, 1.101725], [1.421376, 1.748177, 1.806258], [2.992125, -0.376714, 2.481306], [1.400316, 4.529363, 3.262261], [3.005807, 2.50913, 3.964115], [1.414697, 0.323316, 4.500661], [1.338973, -1.214953, 15.025097], [1.480342, 3.291559, 13.790615], [9.358776, 1.038296, 13.570497], [1.581167, -1.098712, 12.584366], [9.407074, 3.788605, 11.768161], [1.525107, 1.658423, 11.230794], [9.418242, -0.397915, 10.547702], [1.542864, 4.457422, 9.733763], [9.398338, 2.403622, 9.02508], [1.536331, 0.286152, 8.493736], [0.041199, 5.170079, 7.730517], [1.482639, 3.0208, 6.618165], [9.353506, 0.778048, 6.480817], [3.005979, 5.203252, 5.288145], [6.141347, 3.580874, 15.817436], [4.584923, 1.428937, 16.323826], [6.126966, -0.614302, 17.089457], [4.566436, 4.297543, 17.837143], [6.148026, 2.167816, 18.509083], [4.573871, 0.076706, 19.21086], [6.143968, -2.026608, 19.930288], [4.567954, 5.943512, 0.393256], [6.148817, 3.847955, 1.112506], [4.573612, 1.75442, 1.811654], [6.141475, -0.371448, 2.479584], [4.566904, 4.534205, 3.244986], [6.160023, 2.531543, 3.993321], [4.583572, 0.332243, 4.495901], [4.483733, -1.21641, 15.013994], [4.635576, 3.291937, 13.783796], [3.059803, 1.038296, 13.570497], [4.7418, -1.09932, 12.566617], [3.118889, 3.788605, 11.768161], [4.680138, 1.659379, 11.211595], [3.120786, -0.397915, 10.547702], [4.708433, 4.454765, 9.675561], [3.105177, 2.403622, 9.02508], [4.689395, 0.25552, 8.481201], [3.121136, 5.170079, 7.730517], [4.653779, 3.009384, 6.611315], [3.060479, 0.778048, 6.480817], [6.065623, 5.244637, 5.135657], [9.29174, 3.579243, 15.817364], [7.735123, 1.428937, 16.323826], [9.27681, -0.614862, 17.094429], [7.716515, 4.297543, 17.837143], [9.298922, 2.167767, 18.507782], [7.723763, 0.076706, 19.21086], [9.294266, -2.028945, 19.92899], [7.719983, 5.943512, 0.393256], [9.304846, 3.844575, 1.101725], [7.722441, 1.75442, 1.811654], [9.290826, -0.376714, 2.481306], [7.687028, 4.534205, 3.244986], [9.31424, 2.50913, 3.964115], [7.699123, 0.332243, 4.495901], [7.647514, -1.21641, 15.013994], [7.778409, 3.291937, 13.783796], [6.209289, 1.031592, 13.546604], [7.873835, -1.09932, 12.566617], [6.262981, 3.783492, 11.754721], [7.823376, 1.659379, 11.211595], [6.269514, -0.415745, 10.50604], [7.830596, 4.454765, 9.675561], [6.251757, 2.415547, 8.996334], [7.836567, 0.25552, 8.481201], [6.307817, 5.145358, 7.455842], [7.7648, 3.009384, 6.611315], [6.206992, 0.734891, 6.475982], [9.125267, 5.203252, 5.288145]]}, "relaxed_by_dft_angstrom": {"symbols": ["Mo", "Mo", "Mo", "Mo", "Mo", "Mo", "Mo", "Mo", "Mo", "Mo", "Mo", "Mo", "Mo", "Mo", "Mo", "Mo", "Mo", "Mo", "Mo", "Mo", "Mo", "Mo", "Mo", "Mo", "Mo", "Mo", "Mo", "Mo", "Mo", "Mo", "Mo", "Mo", "Mo", "Mo", "Mo", "Mo", "Mo", "Mo", "Mo", "Mo", "Mo", "Mo", "Mo", "Mo", "Mo", "Mo", "Mo", "Mo", "Mo", "Mo", "Mo", "Mo", "Mo", "Mo", "Mo", "Fe", "Mo", "Mo", "Mo", "Mo", "Mo", "Mo", "Mo", "Mo", "Mo", "Mo", "Mo", "Mo", "Mo", "Mo", "Mo", "Mo", "Mo", "Mo", "Mo", "Mo", "Mo", "Mo", "Mo", "Mo", "Mo", "Mo", "Mo", "Mo"], "cell": [[9.4533, 0.0, 0.0], [0.0, 7.046074, 0.0], [0.0, -3.053299, 20.233088]], "positions": [[2.961132, 3.572957, 15.823008], [1.399844, 1.416234, 16.313387], [2.914024, -0.622738, 17.090674], [1.365331, 4.287692, 17.833468], [2.951399, 2.156798, 18.507059], [1.377838, 0.065921, 19.198439], [2.944323, -2.039062, 19.922411], [1.372007, 5.93396, 0.383365], [2.949007, 3.830568, 1.097518], [1.376231, 1.734988, 1.794134], [2.948337, -0.386455, 2.475999], [1.361756, 4.517725, 3.223309], [2.970679, 2.483226, 3.96188], [1.380464, 0.323064, 4.493803], [1.231489, -1.22766, 15.008322], [1.507539, 3.282497, 13.79257], [9.393627, 1.040427, 13.557196], [1.690616, -1.084711, 12.577059], [9.479829, 3.810185, 11.774305], [1.59693, 1.678846, 11.228879], [9.499375, -0.382459, 10.538629], [1.625848, 4.478013, 9.721649], [9.474259, 2.423183, 9.025562], [1.599808, 0.294836, 8.49202], [0.133832, 5.183672, 7.694339], [1.524561, 3.036821, 6.652713], [9.366297, 0.79102, 6.489709], [2.83571, 5.197575, 5.262669], [6.112209, 3.568875, 15.822738], [4.548787, 1.415436, 16.319608], [6.063939, -0.623834, 17.091142], [4.516084, 4.288027, 17.836296], [6.100643, 2.156882, 18.505797], [4.527892, 0.063971, 19.207728], [6.095166, -2.039094, 19.92944], [4.521392, 5.931885, 0.387626], [6.100043, 3.834619, 1.102074], [4.527216, 1.731183, 1.811556], [6.097906, -0.395069, 2.490565], [4.514833, 4.506667, 3.236504], [6.118383, 2.51301, 3.979032], [4.554247, 0.279421, 4.509491], [4.383585, -1.227736, 15.007714], [4.663411, 3.282226, 13.79452], [3.093538, 1.043413, 13.571819], [4.8425, -1.084322, 12.571773], [3.183256, 3.811061, 11.778423], [4.752299, 1.680618, 11.222867], [3.200696, -0.37772, 10.546803], [4.786468, 4.479753, 9.696752], [3.172583, 2.424807, 9.03399], [4.749075, 0.289261, 8.491423], [3.250971, 5.190998, 7.703919], [4.6957, 3.053746, 6.653191], [3.074013, 0.818811, 6.48185], [6.088006, 5.198528, 5.181019], [9.261571, 3.573035, 15.821425], [7.702753, 1.415425, 16.318346], [9.214628, -0.622204, 17.085377], [7.666586, 4.290063, 17.833775], [9.252543, 2.156492, 18.50497], [7.678605, 0.065739, 19.203193], [9.246186, -2.035852, 19.918458], [7.671831, 5.935124, 0.37934], [9.252962, 3.832743, 1.09681], [7.673426, 1.735365, 1.799457], [9.249818, -0.380939, 2.468789], [7.66007, 4.512534, 3.205813], [9.271014, 2.484738, 3.960364], [7.680661, 0.302585, 4.494729], [7.51966, -1.22544, 15.004301], [7.811477, 3.28176, 13.792269], [6.244652, 1.040636, 13.556493], [7.99285, -1.085212, 12.565402], [6.331346, 3.808113, 11.769205], [7.90022, 1.678707, 11.217396], [6.352768, -0.385834, 10.536141], [7.918942, 4.472016, 9.686482], [6.319301, 2.427744, 9.018816], [7.89002, 0.282106, 8.484741], [6.404326, 5.194351, 7.610101], [7.818546, 3.030665, 6.600689], [6.196441, 0.792694, 6.47175], [9.131053, 5.18477, 5.253342]]}}], "run_times": ["r²SCAN equation of state in the DFT code (1 atoms): 13 s on 16 vCPUs (Intel Xeon).", "vibrations with the learned potential PET-OMat (128 atoms): 84 s on 16 vCPUs (AMD EPYC).", "search for sites, and vibrations, with the learned potential PET-OMat, 4 runs (84 to 128 atoms): 134 to 268 s each on 16 vCPUs (AMD EPYC, Intel Xeon).", "r²SCAN relaxation, 3 runs (84 to 128 atoms): 46 to 412 s each on 16 vCPUs (AMD EPYC, Intel Xeon).", "r²SCAN relaxation, 10 runs (84 to 128 atoms): 144 to 4,001 s each on 60 vCPUs (AMD EPYC).", "search for the boundary's structure with the learned potential PET-OMat, 3 runs (84 to 108 atoms): 34 to 50 s each on 16 vCPUs (AMD EPYC)."]}